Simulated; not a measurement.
{"material": "Tl in hcp Co at 400 K", "family": "solutes at the grain boundaries of liners, plugs and other chip metals", "design": {"metal": "hcp Co", "solute": "Tl", "kelvin": 400}, "subject": "A solute's segregation to high-angle grain boundaries of a metal", "method": "The DFT code: r²SCAN with PAW at 420 eV and Gaussian smearing of 0.2 eV, extrapolated to none, with spin where the host is Co, and a starting spin on solutes that may keep one. One solute lies in a crystal of 96 to 128 atoms, or at one of three high-angle boundaries in a periodic bicrystal of 80 to 112. The learned potential PET-OMat (or PET-MAD, for Ti, and for O and F in Co, Mo and W) picks up to four sites at each, and DFT relaxes them. The boundaries' widths, the harmonic vibrations and the thermal expansion come from such a potential. White and Coghlan's isotherm combines the sites. Each energy is corrected, from DFT's stress, for the strain that the cell would release if the grain could swell or the boundary widen. The boundary's stiffness is the potential's.", "check_against_measurements": {"summary": "No usable free energy of one solute was found measured in any of these metals, so the checks are on others. On fourteen pairs in Cu, Ni, Al, Pt and Nb, the change between two solutes was 0.28 eV off, against 0.46 for predicting no change, and on ten in Fe it was 0.55 against 0.35, mostly since P and S were 1.1 and 0.7 eV too strong, with nearly every large change in the right direction. The measured values were about 0.6 of ours, so the error grows with the strength. Four pairs in hcp metals were checked, which is too few for a verdict. Ca and Y in Mg (−0.37 and −0.25 eV) were near the −0.32 and −0.27 that we derived from single boundaries' profiles (Mouhib 2024, whose own value from the peak is about −0.16, and Robson 2016). Co and Cr in Zr were too strong by 1.2 and 0.5 eV, against tracer diffusion's −0.07 and 0 (Corvalán Moya 2007), and the cause is unchecked. In an as-grown Ru film, which needn't be at equilibrium, one impurity that segregates in our calculation wasn't enriched at the boundaries (Wang and co-workers). Nothing checks the deepest site or the added volume, and the clean boundaries' energies, which the reports print, failed a check against hot metals, by threefold in W and Mo.", "properties": {"free energy of segregation to the boundaries": {"bar": "unchecked", "least_change_taken_as_resolved": "0.7 eV"}}, "failed": {"a clean boundary's energy": "an error in a change of 0.60 in the logarithm, against a bar of 0.30 and 0.50 for predicting no change"}}, "limits": "Three ordered boundaries stand for a polycrystal's. The sites fill independently, so solutes neither attract nor repel one another, beyond their own images 5 to 10 Å away. Whether the solute would dissolve or precipitate isn't tested. A site is set aside if the boundary rebuilds around it and stays so without the solute. In the small cell one grain can slide about 1 Å towards a solute. Such sites are kept, and their number is rough. A solute with no preference comes out near −0.05 eV, since the sites that are counted can make several monolayers. The boundaries in Ti, hcp Co and Au include twins or other boundaries of low energy, since some that are more general rebuild in the potential. r²SCAN in the DFT code gives hcp Co a fault of −75 mJ/m², against a measured 27 (Korner 1983), and magnetises Pd, which is held nonmagnetic here. The causes are unchecked. A solute with spin starts from one state in each cell, and no lower one is sought. In test cells of non-magnetic metals, of which only Cu's had a grain boundary, other starts lowered none by more than 0.13 eV, except Co in Au (0.7 eV). At the twist boundaries of Ti and hcp Co, the k-mesh lacks some of the cell's symmetry along its long axis, which the DFT code may warn of. The effect wasn't measured.", "values": [{"property": "volume that one dissolved atom adds", "value": 11.521, "unit": "Å³"}, {"property": "free energy of segregation to the boundaries", "value": -0.598, "unit": "eV"}, {"property": "segregation energy at the deepest site that was calculated", "value": -0.724, "unit": "eV"}], "free_energy_of_segregation_eV_by_kelvin": {"400": -0.598, "500": -0.598, "600": -0.597, "700": -0.596, "800": -0.595, "900": -0.595}, "report": "Co is hcp here, with a = 2.471 Å, c = 4.017 Å and a bulk modulus of 233 GPa, and is ferromagnetic, with 1.88 µB an atom.\nIn the grain, Tl (in place of one Co, 12 neighbours at 2.57–2.59 Å and the next at 3.49) changes the volume by +11.52 Å³, or +108% of one Co atom's. The learned potential PET-OMat relaxed that cell, and r²SCAN relaxed it further.\nThe energy to move one Tl from the grain to each site, without vibrations, so that a negative one attracts it. The learned potential PET-OMat picked and first relaxed these sites, and r²SCAN in the DFT code relaxed them further wherever its forces asked for that. A site's number names a place in that clean boundary, and is the same for every solute in this metal. Its count can take in other sites that are nearly alike.\n  (11-22) twin, clean 0.46 J/m² at 0 K:\n    -0.59 eV, counted as 19.8 sites/nm² (in place of one Co, 0.2 Å from site 1, with like sites only 2.31 Å apart, 12 neighbours at 2.52–2.98 Å and the next at 3.33)\n    -0.58 eV, counted as 9.9 sites/nm² (in place of one Co, 0.1 Å from site 3, with like sites only 2.48 Å apart, 12 neighbours at 2.60–2.67 Å and the next at 3.39)\n    -0.34 eV, counted as 19.8 sites/nm² (in place of one Co, 0.2 Å from site 2, with like sites only 2.46 Å apart, 12 neighbours at 2.53–2.71 Å and the next at 3.40)\n    Sites set aside, since the metal stayed rebuilt in the potential once the solute was gone: 1.\n  (10-13) twin, clean 0.31 J/m² at 0 K:\n    -0.72 eV, counted as 5.3 sites/nm² (in place of one Co, 0.0 Å from site 4, with like sites only 2.47 Å apart, 12 neighbours at 2.58–2.67 Å and the next at 3.49)\n    -0.29 eV, counted as 10.7 sites/nm² (in place of one Co, 0.1 Å from site 7, with like sites only 2.45 Å apart, 12 neighbours at 2.54–2.66 Å and the next at 3.42)\n    -0.17 eV, counted as 10.7 sites/nm² (in place of one Co, 0.1 Å from site 1, with like sites only 2.33 Å apart, 11 neighbours at 2.49–2.63 Å and the next at 3.34)\n  Σ7(0001) twist, clean 0.39 J/m² at 0 K:\n    -0.21 eV, counted as 16.2 sites/nm² (in place of one Co, with the grains slid, 10 neighbours at 2.47–2.63 Å and the next at 3.20)\n    +0.15 eV, counted as 5.4 sites/nm² (in place of one Co, 0.1 Å from site 3, 12 neighbours at 2.53–2.62 Å and the next at 3.50)\n    +0.23 eV, counted as 16.2 sites/nm² (in place of one Co, 0.0 Å from site 6, with like sites only 2.42 Å apart, 12 neighbours at 2.55–2.60 Å and the next at 3.45)\n    Sites set aside, since the metal stayed rebuilt in the potential once the solute was gone: 1.\nTo the three boundaries together, at 400 K and a quarter of a monolayer, the free energy of segregation is -0.60 eV. It would be -0.58 without the vibrations and thermal expansion, which are the learned potential's, on the structures that it relaxed.\nThe isotherm gives every solute a lone atom's energy, even on neighbouring sites. If only every second one could fill where like sites are marked as close, and no site but those listed, the free energy would be -0.54 eV.", "cells": [{"cell": "clean grain", "dft_version": "0.2.0", "k_mesh": [7, 7, 5], "energy_eV": -492626.2541884353, "stress_GPa": [[-0.0817, 0.0, -0.0], [0.0, -0.0817, -0.0], [-0.0, -0.0, -0.3744]], "total_site_moment_bohr_magnetons": 180.86, "start_made_by": "the ideal lattice", "start_angstrom": {"symbols": ["Co", "Co", "Co", "Co", "Co", "Co", "Co", "Co", "Co", "Co", "Co", "Co", "Co", "Co", "Co", "Co", "Co", "Co", "Co", "Co", "Co", "Co", "Co", "Co", "Co", "Co", "Co", "Co", "Co", "Co", "Co", "Co", "Co", "Co", "Co", "Co", "Co", "Co", "Co", "Co", "Co", "Co", "Co", "Co", "Co", "Co", "Co", "Co", "Co", "Co", "Co", "Co", "Co", "Co", "Co", "Co", "Co", "Co", "Co", "Co", "Co", "Co", "Co", "Co", "Co", "Co", "Co", "Co", "Co", "Co", "Co", "Co", "Co", "Co", "Co", "Co", "Co", "Co", "Co", "Co", "Co", "Co", "Co", "Co", "Co", "Co", "Co", "Co", "Co", "Co", "Co", "Co", "Co", "Co", "Co", "Co"], "cell": [[9.8848, 0.0, 0.0], [-4.9424, 8.560488, 0.0], [0.0, 0.0, 12.0507]], "positions": [[0.0, 0.0, 0.0], [0.0, 1.426748, 2.00845], [0.0, 0.0, 4.0169], [0.0, 1.426748, 6.02535], [0.0, 0.0, 8.0338], [0.0, 1.426748, 10.04225], [-1.2356, 2.140122, 0.0], [-1.2356, 3.56687, 2.00845], [-1.2356, 2.140122, 4.0169], [-1.2356, 3.56687, 6.02535], [-1.2356, 2.140122, 8.0338], [-1.2356, 3.56687, 10.04225], [-2.4712, 4.280244, 0.0], [-2.4712, 5.706992, 2.00845], [-2.4712, 4.280244, 4.0169], [-2.4712, 5.706992, 6.02535], [-2.4712, 4.280244, 8.0338], [-2.4712, 5.706992, 10.04225], [-3.7068, 6.420366, 0.0], [-3.7068, 7.847114, 2.00845], [-3.7068, 6.420366, 4.0169], [-3.7068, 7.847114, 6.02535], [-3.7068, 6.420366, 8.0338], [-3.7068, 7.847114, 10.04225], [2.4712, 0.0, 0.0], [2.4712, 1.426748, 2.00845], [2.4712, 0.0, 4.0169], [2.4712, 1.426748, 6.02535], [2.4712, 0.0, 8.0338], [2.4712, 1.426748, 10.04225], [1.2356, 2.140122, 0.0], [1.2356, 3.56687, 2.00845], [1.2356, 2.140122, 4.0169], [1.2356, 3.56687, 6.02535], [1.2356, 2.140122, 8.0338], [1.2356, 3.56687, 10.04225], [0.0, 4.280244, 0.0], [0.0, 5.706992, 2.00845], [0.0, 4.280244, 4.0169], [0.0, 5.706992, 6.02535], [0.0, 4.280244, 8.0338], [0.0, 5.706992, 10.04225], [-1.2356, 6.420366, 0.0], [-1.2356, 7.847114, 2.00845], [-1.2356, 6.420366, 4.0169], [-1.2356, 7.847114, 6.02535], [-1.2356, 6.420366, 8.0338], [-1.2356, 7.847114, 10.04225], [4.9424, 0.0, 0.0], [4.9424, 1.426748, 2.00845], [4.9424, 0.0, 4.0169], [4.9424, 1.426748, 6.02535], [4.9424, 0.0, 8.0338], [4.9424, 1.426748, 10.04225], [3.7068, 2.140122, 0.0], [3.7068, 3.56687, 2.00845], [3.7068, 2.140122, 4.0169], [3.7068, 3.56687, 6.02535], [3.7068, 2.140122, 8.0338], [3.7068, 3.56687, 10.04225], [2.4712, 4.280244, 0.0], [2.4712, 5.706992, 2.00845], [2.4712, 4.280244, 4.0169], [2.4712, 5.706992, 6.02535], [2.4712, 4.280244, 8.0338], [2.4712, 5.706992, 10.04225], [1.2356, 6.420366, 0.0], [1.2356, 7.847114, 2.00845], [1.2356, 6.420366, 4.0169], [1.2356, 7.847114, 6.02535], [1.2356, 6.420366, 8.0338], [1.2356, 7.847114, 10.04225], [7.4136, 0.0, 0.0], [7.4136, 1.426748, 2.00845], [7.4136, 0.0, 4.0169], [7.4136, 1.426748, 6.02535], [7.4136, 0.0, 8.0338], [7.4136, 1.426748, 10.04225], [6.178, 2.140122, 0.0], [6.178, 3.56687, 2.00845], [6.178, 2.140122, 4.0169], [6.178, 3.56687, 6.02535], [6.178, 2.140122, 8.0338], [6.178, 3.56687, 10.04225], [4.9424, 4.280244, 0.0], [4.9424, 5.706992, 2.00845], [4.9424, 4.280244, 4.0169], [4.9424, 5.706992, 6.02535], [4.9424, 4.280244, 8.0338], [4.9424, 5.706992, 10.04225], [3.7068, 6.420366, 0.0], [3.7068, 7.847114, 2.00845], [3.7068, 6.420366, 4.0169], [3.7068, 7.847114, 6.02535], [3.7068, 6.420366, 8.0338], [3.7068, 7.847114, 10.04225]]}, "relaxed_by_dft_angstrom": {"symbols": ["Co", "Co", "Co", "Co", "Co", "Co", "Co", "Co", "Co", "Co", "Co", "Co", "Co", "Co", "Co", "Co", "Co", "Co", "Co", "Co", "Co", "Co", "Co", "Co", "Co", "Co", "Co", "Co", "Co", "Co", "Co", "Co", "Co", "Co", "Co", "Co", "Co", "Co", "Co", "Co", "Co", "Co", "Co", "Co", "Co", "Co", "Co", "Co", "Co", "Co", "Co", "Co", "Co", "Co", "Co", "Co", "Co", "Co", "Co", "Co", "Co", "Co", "Co", "Co", "Co", "Co", "Co", "Co", "Co", "Co", "Co", "Co", "Co", "Co", "Co", "Co", "Co", "Co", "Co", "Co", "Co", "Co", "Co", "Co", "Co", "Co", "Co", "Co", "Co", "Co", "Co", "Co", "Co", "Co", "Co", "Co"], "cell": [[9.8848, 0.0, 0.0], [-4.9424, 8.560488, 0.0], [0.0, 0.0, 12.0507]], "positions": [[-0.0, 0.0, -0.0], [-0.0, 1.426748, 2.00845], [-0.0, 0.0, 4.0169], [-0.0, 1.426748, 6.02535], [-0.0, 0.0, 8.0338], [-0.0, 1.426748, 10.04225], [-1.2356, 2.140122, -0.0], [-1.2356, 3.56687, 2.00845], [-1.2356, 2.140122, 4.0169], [-1.2356, 3.56687, 6.02535], [-1.2356, 2.140122, 8.0338], [-1.2356, 3.56687, 10.04225], [-2.4712, 4.280244, -0.0], [-2.4712, 5.706992, 2.00845], [-2.4712, 4.280244, 4.0169], [-2.4712, 5.706992, 6.02535], [-2.4712, 4.280244, 8.0338], [-2.4712, 5.706992, 10.04225], [-3.7068, 6.420366, -0.0], [-3.7068, 7.847114, 2.00845], [-3.7068, 6.420366, 4.0169], [-3.7068, 7.847114, 6.02535], [-3.7068, 6.420366, 8.0338], [-3.7068, 7.847114, 10.04225], [2.4712, 0.0, -0.0], [2.4712, 1.426748, 2.00845], [2.4712, 0.0, 4.0169], [2.4712, 1.426748, 6.02535], [2.4712, 0.0, 8.0338], [2.4712, 1.426748, 10.04225], [1.2356, 2.140122, -0.0], [1.2356, 3.56687, 2.00845], [1.2356, 2.140122, 4.0169], [1.2356, 3.56687, 6.02535], [1.2356, 2.140122, 8.0338], [1.2356, 3.56687, 10.04225], [-0.0, 4.280244, -0.0], [-0.0, 5.706992, 2.00845], [-0.0, 4.280244, 4.0169], [-0.0, 5.706992, 6.02535], [-0.0, 4.280244, 8.0338], [-0.0, 5.706992, 10.04225], [-1.2356, 6.420366, -0.0], [-1.2356, 7.847114, 2.00845], [-1.2356, 6.420366, 4.0169], [-1.2356, 7.847114, 6.02535], [-1.2356, 6.420366, 8.0338], [-1.2356, 7.847114, 10.04225], [4.9424, 0.0, -0.0], [4.9424, 1.426748, 2.00845], [4.9424, 0.0, 4.0169], [4.9424, 1.426748, 6.02535], [4.9424, 0.0, 8.0338], [4.9424, 1.426748, 10.04225], [3.7068, 2.140122, -0.0], [3.7068, 3.56687, 2.00845], [3.7068, 2.140122, 4.0169], [3.7068, 3.56687, 6.02535], [3.7068, 2.140122, 8.0338], [3.7068, 3.56687, 10.04225], [2.4712, 4.280244, -0.0], [2.4712, 5.706992, 2.00845], [2.4712, 4.280244, 4.0169], [2.4712, 5.706992, 6.02535], [2.4712, 4.280244, 8.0338], [2.4712, 5.706992, 10.04225], [1.2356, 6.420366, -0.0], [1.2356, 7.847114, 2.00845], [1.2356, 6.420366, 4.0169], [1.2356, 7.847114, 6.02535], [1.2356, 6.420366, 8.0338], [1.2356, 7.847114, 10.04225], [7.4136, 0.0, -0.0], [7.4136, 1.426748, 2.00845], [7.4136, 0.0, 4.0169], [7.4136, 1.426748, 6.02535], [7.4136, 0.0, 8.0338], [7.4136, 1.426748, 10.04225], [6.178, 2.140122, -0.0], [6.178, 3.56687, 2.00845], [6.178, 2.140122, 4.0169], [6.178, 3.56687, 6.02535], [6.178, 2.140122, 8.0338], [6.178, 3.56687, 10.04225], [4.9424, 4.280244, -0.0], [4.9424, 5.706992, 2.00845], [4.9424, 4.280244, 4.0169], [4.9424, 5.706992, 6.02535], [4.9424, 4.280244, 8.0338], [4.9424, 5.706992, 10.04225], [3.7068, 6.420366, -0.0], [3.7068, 7.847114, 2.00845], [3.7068, 6.420366, 4.0169], [3.7068, 7.847114, 6.02535], [3.7068, 6.420366, 8.0338], [3.7068, 7.847114, 10.04225]]}}, {"cell": "grain with one Tl", "site": "in place of one Co, 12 neighbours at 2.57–2.59 Å and the next at 3.49", "energy_from_the_grain_eV": 0.0, "dft_version": "0.2.0", "k_mesh": [7, 7, 5], "energy_eV": -498950.6568909897, "stress_GPa": [[-2.7972, -0.0, -0.0], [-0.0, -2.7972, -0.0], [-0.0, -0.0, -2.8275]], "total_site_moment_bohr_magnetons": 178.4, "start_made_by": "relaxation in the learned potential PET-OMat", "start_angstrom": {"symbols": ["Tl", "Co", "Co", "Co", "Co", "Co", "Co", "Co", "Co", "Co", "Co", "Co", "Co", "Co", "Co", "Co", "Co", "Co", "Co", "Co", "Co", "Co", "Co", "Co", "Co", "Co", "Co", "Co", "Co", "Co", "Co", "Co", "Co", "Co", "Co", "Co", "Co", "Co", "Co", "Co", "Co", "Co", "Co", "Co", "Co", "Co", "Co", "Co", "Co", "Co", "Co", "Co", "Co", "Co", "Co", "Co", "Co", "Co", "Co", "Co", "Co", "Co", "Co", "Co", "Co", "Co", "Co", "Co", "Co", "Co", "Co", "Co", "Co", "Co", "Co", "Co", "Co", "Co", "Co", "Co", "Co", "Co", "Co", "Co", "Co", "Co", "Co", "Co", "Co", "Co", "Co", "Co", "Co", "Co", "Co", "Co"], "cell": [[9.8848, 0.0, 0.0], [-4.9424, 8.560488, 0.0], [0.0, 0.0, 12.0507]], "positions": [[0.000944, 0.003897, 0.004883], [0.000944, 1.492016, 2.126617], [0.000944, 0.003897, 4.044178], [0.000944, 1.43511, 6.030233], [0.000944, 0.003897, 8.016289], [0.000944, 1.492016, 9.933849], [-1.283555, 2.238279, 0.004883], [-1.236616, 3.581828, 2.027009], [-1.245508, 2.151674, 4.041676], [-1.233886, 3.576937, 6.030233], [-1.245508, 2.151674, 8.01879], [-1.236616, 3.581828, 10.033457], [-2.465411, 4.286938, 0.004883], [-2.461656, 5.70366, 2.027009], [-2.47251, 4.282839, 4.028653], [-2.464527, 5.70847, 6.030233], [-2.47251, 4.282839, 8.031813], [-2.461656, 5.70366, 10.033457], [-3.648673, 6.334784, 0.004883], [-3.652707, 7.820325, 2.126617], [-3.704652, 6.411036, 4.041676], [-3.701989, 7.848778, 6.030233], [-3.704652, 6.411036, 8.01879], [-3.652707, 7.820325, 9.933849], [2.578226, -0.000886, 0.004883], [2.472595, 1.430905, 2.011776], [2.4842, 0.009467, 4.041676], [2.476793, 1.433329, 6.030233], [2.4842, 0.009467, 8.01879], [2.472595, 1.430905, 10.04869], [1.285443, 2.238279, 0.004883], [1.238504, 3.581828, 2.027009], [1.247396, 2.151674, 4.041676], [1.235774, 3.576937, 6.030233], [1.247396, 2.151674, 8.01879], [1.238504, 3.581828, 10.033457], [0.000944, 4.294944, 0.004883], [0.000944, 5.710889, 2.019483], [0.000944, 4.285511, 4.027186], [0.000944, 5.710889, 6.030233], [0.000944, 4.285511, 8.03328], [0.000944, 5.710889, 10.040983], [-1.2253, 6.418861, 0.004883], [-1.224096, 7.847177, 2.027009], [-1.233469, 6.423577, 4.027186], [-1.229697, 7.847258, 6.030233], [-1.233469, 6.423577, 8.03328], [-1.224096, 7.847177, 10.033457], [4.943344, -0.001698, 0.004883], [4.943344, 1.428665, 2.0156], [4.943344, 0.0065, 4.028653], [4.943344, 1.43235, 6.030233], [4.943344, 0.0065, 8.031813], [4.943344, 1.428665, 10.044866], [3.716075, 2.148829, 0.004883], [3.706029, 3.571756, 2.0156], [3.709666, 2.145128, 4.018402], [3.709221, 3.569914, 6.030233], [3.709666, 2.145128, 8.042064], [3.706029, 3.571756, 10.044866], [2.467299, 4.286938, 0.004883], [2.463544, 5.70366, 2.027009], [2.474398, 4.282839, 4.028653], [2.466415, 5.70847, 6.030233], [2.474398, 4.282839, 8.031813], [2.463544, 5.70366, 10.033457], [1.227188, 6.418861, 0.004883], [1.225984, 7.847177, 2.027009], [1.235358, 6.423577, 4.027186], [1.231585, 7.847258, 6.030233], [1.235358, 6.423577, 8.03328], [1.225984, 7.847177, 10.033457], [7.308462, -0.000886, 0.004883], [7.414093, 1.430905, 2.011776], [7.402488, 0.009467, 4.041676], [7.409895, 1.433329, 6.030233], [7.402488, 0.009467, 8.01879], [7.414093, 1.430905, 10.04869], [6.170613, 2.148829, 0.004883], [6.180659, 3.571756, 2.0156], [6.177022, 2.145128, 4.018402], [6.177467, 3.569914, 6.030233], [6.177022, 2.145128, 8.042064], [6.180659, 3.571756, 10.044866], [4.943344, 4.27452, 0.004883], [4.943344, 5.710368, 2.011776], [4.943344, 4.281922, 4.018402], [4.943344, 5.70552, 6.030233], [4.943344, 4.281922, 8.042064], [4.943344, 5.710368, 10.04869], [3.650561, 6.334784, 0.004883], [3.654595, 7.820325, 2.126617], [3.70654, 6.411036, 4.041676], [3.703877, 7.848778, 6.030233], [3.70654, 6.411036, 8.01879], [3.654595, 7.820325, 9.933849]]}, "relaxed_by_dft_angstrom": {"symbols": ["Tl", "Co", "Co", "Co", "Co", "Co", "Co", "Co", "Co", "Co", "Co", "Co", "Co", "Co", "Co", "Co", "Co", "Co", "Co", "Co", "Co", "Co", "Co", "Co", "Co", "Co", "Co", "Co", "Co", "Co", "Co", "Co", "Co", "Co", "Co", "Co", "Co", "Co", "Co", "Co", "Co", "Co", "Co", "Co", "Co", "Co", "Co", "Co", "Co", "Co", "Co", "Co", "Co", "Co", "Co", "Co", "Co", "Co", "Co", "Co", "Co", "Co", "Co", "Co", "Co", "Co", "Co", "Co", "Co", "Co", "Co", "Co", "Co", "Co", "Co", "Co", "Co", "Co", "Co", "Co", "Co", "Co", "Co", "Co", "Co", "Co", "Co", "Co", "Co", "Co", "Co", "Co", "Co", "Co", "Co", "Co"], "cell": [[9.8848, 0.0, 0.0], [-4.9424, 8.560488, 0.0], [0.0, 0.0, 12.0507]], "positions": [[0.000944, 0.003897, 0.004883], [0.000944, 1.489879, 2.122294], [0.000944, 0.003897, 4.06282], [0.000944, 1.442552, 6.030233], [0.000944, 0.003897, 7.997646], [0.000944, 1.489879, 9.938172], [-1.273398, 2.23873, 0.004883], [-1.238417, 3.587521, 2.023666], [-1.24769, 2.149753, 4.032528], [-1.233436, 3.578587, 6.030233], [-1.24769, 2.149753, 8.027938], [-1.238417, 3.587521, 10.0368], [-2.473184, 4.28245, 0.004883], [-2.457626, 5.699254, 2.023666], [-2.472611, 4.282781, 4.028584], [-2.462873, 5.708035, 6.030233], [-2.472611, 4.282781, 8.031882], [-2.457626, 5.699254, 10.0368], [-3.643204, 6.343355, 0.004883], [-3.654557, 7.821393, 2.122294], [-3.707407, 6.410108, 4.032528], [-3.695544, 7.845057, 6.030233], [-3.707407, 6.410108, 8.027938], [-3.654557, 7.821393, 9.938172], [2.573538, -0.009908, 0.004883], [2.47729, 1.433616, 2.0118], [2.483627, 0.012317, 4.032528], [2.476372, 1.433085, 6.030233], [2.483627, 0.012317, 8.027938], [2.47729, 1.433616, 10.048666], [1.275286, 2.23873, 0.004883], [1.240305, 3.587521, 2.023666], [1.249578, 2.149753, 4.032528], [1.235324, 3.578587, 6.030233], [1.249578, 2.149753, 8.027938], [1.240305, 3.587521, 10.0368], [0.000944, 4.310455, 0.004883], [0.000944, 5.710889, 2.030551], [0.000944, 4.283678, 4.033114], [0.000944, 5.710889, 6.030233], [0.000944, 4.283678, 8.027352], [0.000944, 5.710889, 10.029915], [-1.211867, 6.411105, 0.004883], [-1.218265, 7.84589, 2.023666], [-1.235057, 6.424494, 4.033114], [-1.228494, 7.846044, 6.030233], [-1.235057, 6.424494, 8.027352], [-1.218265, 7.84589, 10.0368], [4.943344, 0.007278, 0.004883], [4.943344, 1.430237, 2.014418], [4.943344, 0.006615, 4.028584], [4.943344, 1.430771, 6.030233], [4.943344, 0.006615, 8.031882], [4.943344, 1.430237, 10.046048], [3.721693, 2.152072, 0.004883], [3.707391, 3.57097, 2.014418], [3.711473, 2.146171, 4.018388], [3.707854, 3.570703, 6.030233], [3.711473, 2.146171, 8.042078], [3.707391, 3.57097, 10.046048], [2.475072, 4.28245, 0.004883], [2.459514, 5.699254, 2.023666], [2.474499, 4.282781, 4.028584], [2.464761, 5.708035, 6.030233], [2.474499, 4.282781, 8.031882], [2.459514, 5.699254, 10.0368], [1.213755, 6.411105, 0.004883], [1.220154, 7.84589, 2.023666], [1.236945, 6.424494, 4.033114], [1.230382, 7.846044, 6.030233], [1.236945, 6.424494, 8.027352], [1.220154, 7.84589, 10.0368], [7.31315, -0.009908, 0.004883], [7.409398, 1.433616, 2.0118], [7.403061, 0.012317, 4.032528], [7.410316, 1.433085, 6.030233], [7.403061, 0.012317, 8.027938], [7.409398, 1.433616, 10.048666], [6.164995, 2.152072, 0.004883], [6.179297, 3.57097, 2.014418], [6.175215, 2.146171, 4.018388], [6.178835, 3.570703, 6.030233], [6.175215, 2.146171, 8.042078], [6.179297, 3.57097, 10.046048], [4.943344, 4.268034, 0.004883], [4.943344, 5.704946, 2.0118], [4.943344, 4.279835, 4.018388], [4.943344, 5.706007, 6.030233], [4.943344, 4.279835, 8.042078], [4.943344, 5.704946, 10.048666], [3.645092, 6.343355, 0.004883], [3.656445, 7.821393, 2.122294], [3.709295, 6.410108, 4.032528], [3.697432, 7.845057, 6.030233], [3.709295, 6.410108, 8.027938], [3.656445, 7.821393, 9.938172]]}}, {"cell": "clean (11-22) twin boundary", "dft_version": "0.2.0", "k_mesh": [5, 5, 2], "energy_eV": -410519.5424346271, "stress_GPa": [[1.3604, -0.0, -0.0], [-0.0, 0.4799, -0.1752], [-0.0, -0.1752, 0.0908]], "total_site_moment_bohr_magnetons": 152.52, "start_made_by": "relaxation in the learned potential PET-OMat", "start_angstrom": {"symbols": ["Co", "Co", "Co", "Co", "Co", "Co", "Co", "Co", "Co", "Co", "Co", "Co", "Co", "Co", "Co", "Co", "Co", "Co", "Co", "Co", "Co", "Co", "Co", "Co", "Co", "Co", "Co", "Co", "Co", "Co", "Co", "Co", "Co", "Co", "Co", "Co", "Co", "Co", "Co", "Co", "Co", "Co", "Co", "Co", "Co", "Co", "Co", "Co", "Co", "Co", "Co", "Co", "Co", "Co", "Co", "Co", "Co", "Co", "Co", "Co", "Co", "Co", "Co", "Co", "Co", "Co", "Co", "Co", "Co", "Co", "Co", "Co", "Co", "Co", "Co", "Co", "Co", "Co", "Co", "Co"], "cell": [[4.280244, 4.716176, -0.0], [-4.280244, 4.716176, -0.0], [0.0, 0.786029, 21.322806]], "positions": [[0.723944, 2.575243, 16.57412], [1.429356, 4.933331, 16.57412], [-1.423323, 6.639956, 17.659697], [-0.703622, 8.998044, 17.659697], [-3.556902, 5.983425, 18.693677], [1.429957, 3.625337, 18.693677], [2.86173, 5.321001, 19.757704], [-0.70843, 7.679089, 19.757704], [0.722395, 4.665199, 20.803039], [-2.849339, 7.023287, 20.803039], [2.862517, 3.218918, 0.538792], [-0.709217, 5.577006, 0.538792], [0.721608, 2.563116, 1.584127], [-2.848552, 4.921204, 1.584127], [-1.41678, 6.616868, 2.648154], [3.570079, 4.25878, 2.648154], [0.716799, 1.244161, 3.682134], [1.4365, 3.602249, 3.682134], [-1.416178, 5.308874, 4.767712], [-0.710766, 7.666962, 4.767712], [3.580911, 5.60091, 15.579038], [-1.427612, 7.958998, 15.579038], [0.703545, 3.863299, 14.423604], [-2.830489, 6.221387, 14.423604], [-1.425213, 7.945922, 13.262714], [-0.701731, 5.587834, 13.262714], [0.724181, 2.568097, 12.275909], [1.429119, 4.926185, 12.275909], [-1.421159, 6.626844, 11.177672], [-0.705785, 8.984932, 11.177672], [0.718963, 1.257273, 10.164159], [1.434337, 3.615361, 10.164159], [-1.415941, 5.31602, 9.065922], [-0.711003, 7.674108, 9.065922], [0.714909, 4.65437, 8.079118], [1.438391, 2.296283, 8.079118], [2.843667, 4.020818, 6.918227], [-0.690367, 6.378906, 6.918227], [1.440789, 2.283207, 5.762793], [-3.567734, 4.641295, 5.762793], [0.723944, 7.291419, 16.57412], [-2.850888, 4.933331, 16.57412], [2.856921, 6.639956, 17.659697], [-0.703622, 4.281868, 17.659697], [0.723342, 5.983425, 18.693677], [1.429957, 8.341513, 18.693677], [-1.418514, 5.321001, 19.757704], [-0.70843, 2.962913, 19.757704], [0.722395, 9.381375, 20.803039], [1.430905, 7.023287, 20.803039], [-1.417727, 3.218918, 0.538792], [-0.709217, 0.86083, 0.538792], [0.721608, 7.279292, 1.584127], [1.431692, 4.921204, 1.584127], [-1.41678, 1.900692, 2.648154], [-0.710165, 4.25878, 2.648154], [0.716799, 5.960337, 3.682134], [-2.843743, 3.602249, 3.682134], [2.864065, 5.308874, 4.767712], [-0.710766, 2.950786, 4.767712], [-0.699333, 5.60091, 15.579038], [-1.427612, 3.242822, 15.579038], [0.703545, 8.579475, 14.423604], [1.449755, 6.221387, 14.423604], [-1.425213, 3.229747, 13.262714], [3.578513, 5.587834, 13.262714], [0.724181, 7.284273, 12.275909], [-2.851125, 4.926185, 12.275909], [2.859085, 6.626844, 11.177672], [-0.705785, 4.268756, 11.177672], [0.718963, 5.973449, 10.164159], [-2.845907, 3.615361, 10.164159], [2.864303, 5.31602, 9.065922], [-0.711003, 2.957932, 9.065922], [-3.565335, 4.65437, 8.079118], [1.438391, 7.012458, 8.079118], [-1.436577, 4.020818, 6.918227], [-0.690367, 1.66273, 6.918227], [1.440789, 6.999383, 5.762793], [0.71251, 4.641295, 5.762793]]}, "relaxed_by_dft_angstrom": {"symbols": ["Co", "Co", "Co", "Co", "Co", "Co", "Co", "Co", "Co", "Co", "Co", "Co", "Co", "Co", "Co", "Co", "Co", "Co", "Co", "Co", "Co", "Co", "Co", "Co", "Co", "Co", "Co", "Co", "Co", "Co", "Co", "Co", "Co", "Co", "Co", "Co", "Co", "Co", "Co", "Co", "Co", "Co", "Co", "Co", "Co", "Co", "Co", "Co", "Co", "Co", "Co", "Co", "Co", "Co", "Co", "Co", "Co", "Co", "Co", "Co", "Co", "Co", "Co", "Co", "Co", "Co", "Co", "Co", "Co", "Co", "Co", "Co", "Co", "Co", "Co", "Co", "Co", "Co", "Co", "Co"], "cell": [[4.280244, 4.716176, 0.0], [-4.280244, 4.716176, 0.0], [0.0, 0.786029, 21.322806]], "positions": [[0.732962, 2.529974, 16.562484], [1.420337, 4.888062, 16.562484], [-1.426936, 6.599823, 17.658093], [-0.700009, 8.957911, 17.658093], [-3.56011, 5.962594, 18.68955], [1.433165, 3.604506, 18.68955], [2.861705, 5.31477, 19.758347], [-0.708406, 7.672858, 19.758347], [0.724321, 4.660887, 20.80102], [-2.851266, 7.018975, 20.80102], [2.864443, 3.22323, 0.540811], [-0.711144, 5.581318, 0.540811], [0.721583, 2.569347, 1.583484], [-2.848528, 4.927435, 1.583484], [-1.419988, 6.637699, 2.652281], [3.573287, 4.279611, 2.652281], [0.713186, 1.284294, 3.683738], [1.440113, 3.642382, 3.683738], [-1.40716, 5.354143, 4.779347], [-0.719785, 7.712231, 4.779347], [3.563577, 5.572901, 15.574572], [-1.410278, 7.930989, 15.574572], [0.697778, 3.814383, 14.421093], [-2.824722, 6.172471, 14.421093], [-1.410593, 7.943969, 13.262418], [-0.716351, 5.585881, 13.262418], [0.733114, 2.537089, 12.284213], [1.420186, 4.895177, 12.284213], [-1.429402, 6.611504, 11.176826], [-0.697543, 8.969592, 11.176826], [0.71072, 1.272613, 10.165005], [1.442579, 3.630701, 10.165005], [-1.407008, 5.347028, 9.057618], [-0.719936, 7.705116, 9.057618], [0.729529, 4.656324, 8.079413], [1.423771, 2.298236, 8.079413], [2.8379, 4.069734, 6.920738], [-0.6846, 6.427822, 6.920738], [1.423455, 2.311216, 5.76726], [-3.5504, 4.669304, 5.76726], [0.732962, 7.24615, 16.562484], [-2.859907, 4.888062, 16.562484], [2.853308, 6.599823, 17.658093], [-0.700009, 4.241735, 17.658093], [0.720134, 5.962594, 18.68955], [1.433165, 8.320682, 18.68955], [-1.418539, 5.31477, 19.758347], [-0.708406, 2.956682, 19.758347], [0.724321, 9.377063, 20.80102], [1.428978, 7.018975, 20.80102], [-1.415801, 3.22323, 0.540811], [-0.711144, 0.865142, 0.540811], [0.721583, 7.285523, 1.583484], [1.431716, 4.927435, 1.583484], [-1.419988, 1.921523, 2.652281], [-0.706957, 4.279611, 2.652281], [0.713186, 6.00047, 3.683738], [-2.840131, 3.642382, 3.683738], [2.873084, 5.354143, 4.779347], [-0.719785, 2.996055, 4.779347], [-0.716667, 5.572901, 15.574572], [-1.410278, 3.214813, 15.574572], [0.697778, 8.530559, 14.421093], [1.455522, 6.172471, 14.421093], [-1.410593, 3.227793, 13.262418], [3.563893, 5.585881, 13.262418], [0.733114, 7.253265, 12.284213], [-2.860058, 4.895177, 12.284213], [2.850842, 6.611504, 11.176826], [-0.697543, 4.253416, 11.176826], [0.71072, 5.988789, 10.165005], [-2.837665, 3.630701, 10.165005], [2.873236, 5.347028, 9.057618], [-0.719936, 2.98894, 9.057618], [-3.550715, 4.656324, 8.079413], [1.423771, 7.014412, 8.079413], [-1.442344, 4.069734, 6.920738], [-0.6846, 1.711646, 6.920738], [1.423455, 7.027392, 5.76726], [0.729844, 4.669304, 5.76726]]}}, {"cell": "(11-22) twin boundary with one Tl", "site": "in place of one Co, 0.2 Å from site 1, with like sites only 2.31 Å apart, 12 neighbours at 2.52–2.98 Å and the next at 3.33", "energy_from_the_grain_eV": -0.587, "dft_version": "0.2.0", "k_mesh": [5, 5, 2], "energy_eV": -416844.48141934624, "stress_GPa": [[-2.2526, -0.2716, 0.0303], [-0.2716, -2.7756, -0.0073], [0.0303, -0.0073, -3.8487]], "total_site_moment_bohr_magnetons": 150.58, "start_made_by": "relaxation in the learned potential PET-OMat", "start_angstrom": {"symbols": ["Co", "Co", "Co", "Co", "Co", "Co", "Co", "Co", "Co", "Co", "Co", "Co", "Co", "Co", "Co", "Co", "Co", "Co", "Co", "Co", "Co", "Co", "Co", "Co", "Co", "Co", "Co", "Co", "Co", "Co", "Co", "Co", "Co", "Co", "Co", "Co", "Co", "Co", "Co", "Co", "Co", "Co", "Co", "Co", "Co", "Co", "Co", "Co", "Co", "Co", "Co", "Co", "Co", "Co", "Co", "Co", "Co", "Co", "Co", "Co", "Co", "Co", "Co", "Co", "Co", "Co", "Co", "Co", "Co", "Co", "Co", "Co", "Co", "Co", "Co", "Co", "Co", "Co", "Co", "Tl"], "cell": [[4.280244, 4.716176, 0.0], [-4.280244, 4.716176, 0.0], [0.0, 0.786029, 21.322806]], "positions": [[0.739019, 2.516556, 16.568369], [1.430763, 4.875924, 16.567682], [-1.419212, 6.57957, 17.658276], [-0.688878, 8.938024, 17.65644], [-3.552255, 5.940687, 18.678226], [1.4457, 3.583434, 18.676863], [2.870168, 5.289468, 19.739139], [-0.694251, 7.648987, 19.739565], [0.735158, 4.634146, 20.770461], [-2.835954, 6.991326, 20.769778], [2.87467, 3.191579, 0.504538], [-0.696558, 5.548343, 0.503793], [0.73245, 2.532632, 1.530634], [-2.832515, 4.891337, 1.538413], [-1.40046, 6.599912, 2.60002], [3.582625, 4.241655, 2.60328], [0.723745, 1.245527, 3.62526], [1.466966, 3.555279, 3.580872], [-1.468069, 5.306201, 4.692725], [-0.73379, 7.661004, 4.756096], [3.567755, 5.555371, 15.591288], [-1.401505, 7.911455, 15.590307], [0.700725, 3.83157, 14.44837], [-2.81805, 6.1877, 14.445147], [-1.415115, 7.996946, 13.293399], [-0.707802, 5.637996, 13.291384], [0.728012, 2.580135, 12.333474], [1.421796, 4.943018, 12.331157], [-1.432567, 6.658312, 11.234154], [-0.694564, 9.027395, 11.224736], [0.700624, 1.331535, 10.2071], [1.449384, 3.664547, 10.25176], [-1.432601, 5.41685, 9.123281], [-0.720711, 7.76006, 9.128687], [0.703239, 4.71085, 8.320717], [1.405805, 2.376927, 8.11037], [2.967748, 4.055962, 7.011607], [-0.719687, 6.493091, 7.008257], [1.453772, 2.139759, 5.773573], [-3.585581, 4.640917, 5.739141], [0.738799, 7.233574, 16.56863], [-2.848993, 4.875411, 16.567625], [2.860889, 6.579796, 17.658523], [-0.68878, 4.221836, 17.65608], [0.727937, 5.941672, 18.678215], [1.446242, 8.299691, 18.677463], [-1.408854, 5.289606, 19.738863], [-0.694232, 2.931795, 19.739306], [0.734084, 9.352632, 20.768481], [1.443884, 6.99301, 20.771569], [-1.403368, 3.195437, 0.502558], [-0.696914, 0.829971, 0.502876], [0.732779, 7.253628, 1.53422], [1.442464, 4.892087, 1.53654], [-1.414608, 1.891943, 2.583346], [-0.692521, 4.245607, 2.606428], [0.726585, 6.0169, 3.586879], [-2.848239, 3.614035, 3.626651], [2.951842, 5.341461, 4.691167], [-0.751966, 2.887016, 4.686192], [-0.712545, 5.555421, 15.589472], [-1.401275, 3.194988, 15.589904], [0.700275, 8.550128, 14.446148], [1.460158, 6.191918, 14.44651], [-1.413927, 3.285888, 13.291919], [3.569192, 5.638683, 13.295548], [0.732504, 7.31097, 12.330374], [-2.857354, 4.943961, 12.316028], [2.846059, 6.667333, 11.22504], [-0.696628, 4.298616, 11.214821], [0.710486, 6.05923, 10.244083], [-2.845472, 3.688172, 10.199564], [2.865281, 5.401448, 9.105402], [-0.750473, 3.019392, 9.098497], [-3.553516, 4.740991, 8.11169], [1.394592, 7.066944, 8.111666], [-1.546236, 4.122885, 7.011046], [-0.704347, 1.741469, 6.928713], [1.44693, 7.141701, 5.763317], [0.772308, 4.633038, 5.845329]]}, "relaxed_by_dft_angstrom": {"symbols": ["Co", "Co", "Co", "Co", "Co", "Co", "Co", "Co", "Co", "Co", "Co", "Co", "Co", "Co", "Co", "Co", "Co", "Co", "Co", "Co", "Co", "Co", "Co", "Co", "Co", "Co", "Co", "Co", "Co", "Co", "Co", "Co", "Co", "Co", "Co", "Co", "Co", "Co", "Co", "Co", "Co", "Co", "Co", "Co", "Co", "Co", "Co", "Co", "Co", "Co", "Co", "Co", "Co", "Co", "Co", "Co", "Co", "Co", "Co", "Co", "Co", "Co", "Co", "Co", "Co", "Co", "Co", "Co", "Co", "Co", "Co", "Co", "Co", "Co", "Co", "Co", "Co", "Co", "Co", "Tl"], "cell": [[4.280244, 4.716176, 0.0], [-4.280244, 4.716176, 0.0], [0.0, 0.786029, 21.322806]], "positions": [[0.748751, 2.428487, 16.576342], [1.440567, 4.779245, 16.572747], [-1.412792, 6.490379, 17.661718], [-0.685099, 8.826869, 17.654795], [-3.552922, 5.863081, 18.687379], [1.450639, 3.477602, 18.676655], [2.866637, 5.210842, 19.739799], [-0.689531, 7.542916, 19.734042], [0.729766, 4.567055, 20.778301], [-2.83078, 6.893503, 20.764562], [2.869253, 3.138552, 0.508716], [-0.694887, 5.456459, 0.487268], [0.733195, 2.488711, 1.537345], [-2.836523, 4.8175, 1.531405], [-1.400832, 6.550204, 2.594799], [3.572575, 4.173264, 2.603086], [0.735612, 1.186864, 3.6048], [1.445878, 3.484083, 3.593101], [-1.432486, 5.208901, 4.673666], [-0.749573, 7.570825, 4.711175], [3.558414, 5.394333, 15.593059], [-1.369777, 7.759784, 15.589699], [0.741628, 3.843389, 14.471024], [-2.826888, 6.193853, 14.45312], [-1.387842, 8.218466, 13.319969], [-0.706071, 5.854838, 13.310242], [0.74318, 2.743231, 12.32514], [1.411864, 5.09592, 12.329114], [-1.412339, 6.836173, 11.257446], [-0.699803, 9.202349, 11.241315], [0.679879, 1.504281, 10.198046], [1.462173, 3.79141, 10.267176], [-1.469223, 5.57893, 9.170445], [-0.715076, 7.890036, 9.162402], [0.612748, 4.8994, 8.42485], [1.40965, 2.585086, 8.109456], [3.139284, 4.017062, 6.991188], [-0.788454, 6.438476, 6.981228], [1.438007, 2.02213, 5.788319], [-3.592122, 4.575185, 5.675014], [0.744426, 7.148987, 16.579837], [-2.83951, 4.775571, 16.577946], [2.865762, 6.49262, 17.662097], [-0.683508, 4.10806, 17.649643], [0.727097, 5.861557, 18.690195], [1.451176, 8.192147, 18.67896], [-1.413035, 5.208076, 19.736767], [-0.687757, 2.825705, 19.732544], [0.728635, 9.283748, 20.772731], [1.450147, 6.893214, 20.764978], [-1.415148, 3.130163, 0.50402], [-0.69344, 0.739189, 0.494763], [0.720164, 7.200271, 1.533403], [1.442403, 4.824843, 1.533443], [-1.407866, 1.8429, 2.586456], [-0.695399, 4.171252, 2.577465], [0.736279, 5.938014, 3.624936], [-2.859441, 3.526648, 3.591764], [2.930861, 5.29319, 4.700034], [-0.744404, 2.837946, 4.667692], [-0.726799, 5.389191, 15.583517], [-1.37269, 3.037284, 15.586868], [0.736474, 8.575263, 14.462524], [1.435605, 6.213919, 14.45994], [-1.379727, 3.533445, 13.316708], [3.551013, 5.87317, 13.329564], [0.765906, 7.496115, 12.324639], [-2.865742, 5.123354, 12.28587], [2.867667, 6.844943, 11.219347], [-0.70387, 4.456068, 11.181982], [0.738681, 6.2368, 10.276603], [-2.85953, 3.848439, 10.178661], [2.85972, 5.498625, 9.08105], [-0.787936, 3.098229, 9.054722], [-3.51016, 4.998761, 8.049894], [1.320943, 7.207925, 8.09124], [-1.581764, 4.140203, 6.978959], [-0.779991, 1.76512, 6.92365], [1.421873, 7.075794, 5.733436], [0.799249, 4.525848, 5.936223]]}}, {"cell": "(11-22) twin boundary with one Tl", "site": "in place of one Co, 0.1 Å from site 3, with like sites only 2.48 Å apart, 12 neighbours at 2.60–2.67 Å and the next at 3.39", "energy_from_the_grain_eV": -0.583, "dft_version": "0.2.0", "k_mesh": [5, 5, 2], "energy_eV": -416844.5327061941, "stress_GPa": [[-1.7922, -0.2142, -0.0116], [-0.2142, -2.2226, -0.0261], [-0.0116, -0.0261, -3.0081]], "total_site_moment_bohr_magnetons": 149.7, "start_made_by": "relaxation in the learned potential PET-OMat", "start_angstrom": {"symbols": ["Co", "Co", "Co", "Co", "Co", "Co", "Co", "Co", "Co", "Co", "Co", "Co", "Co", "Co", "Co", "Co", "Co", "Co", "Co", "Co", "Co", "Co", "Co", "Co", "Co", "Co", "Co", "Co", "Co", "Co", "Co", "Co", "Co", "Co", "Co", "Co", "Co", "Co", "Co", "Co", "Co", "Co", "Co", "Co", "Co", "Co", "Co", "Co", "Co", "Co", "Co", "Co", "Co", "Co", "Co", "Co", "Co", "Co", "Co", "Co", "Co", "Co", "Co", "Tl", "Co", "Co", "Co", "Co", "Co", "Co", "Co", "Co", "Co", "Co", "Co", "Co", "Co", "Co", "Co", "Co"], "cell": [[4.280244, 4.716176, 0.0], [-4.280244, 4.716176, 0.0], [0.0, 0.786029, 21.322806]], "positions": [[0.760909, 2.533637, 16.617726], [1.427164, 4.844408, 16.692241], [-1.423056, 6.602078, 17.708206], [-0.70301, 8.960279, 17.715219], [-3.561739, 5.965313, 18.737315], [1.43681, 3.600367, 18.747684], [2.860266, 5.319489, 19.799363], [-0.705272, 7.675291, 19.800971], [0.721342, 4.659163, 20.83753], [-2.849174, 7.015345, 20.840386], [2.861539, 3.222586, 0.566926], [-0.708594, 5.581001, 0.568449], [0.718244, 2.568873, 1.603668], [-2.846289, 4.926812, 1.602799], [-1.423008, 6.636601, 2.664519], [3.574791, 4.278705, 2.663587], [0.7098, 1.281775, 3.687975], [1.442544, 3.640815, 3.687374], [-1.409126, 5.352677, 4.776932], [-0.718184, 7.71153, 4.776049], [3.677315, 5.555623, 15.64775], [-1.391377, 7.944694, 15.593279], [0.62696, 3.654043, 14.426491], [-2.791025, 6.176118, 14.425199], [-1.392584, 7.96671, 13.255849], [-0.787174, 5.573491, 13.210303], [0.760924, 2.548114, 12.239487], [1.427773, 4.857933, 12.16472], [-1.425419, 6.622377, 11.137957], [-0.699419, 8.979554, 11.130589], [0.708881, 1.283071, 10.12864], [1.446183, 3.63337, 10.116833], [-1.40635, 5.360114, 9.026556], [-0.717571, 7.715697, 9.025162], [0.727444, 4.661956, 8.053368], [1.424351, 2.302126, 8.049556], [2.835125, 4.072357, 6.904384], [-0.682381, 6.430572, 6.902241], [1.425372, 2.307426, 5.753728], [-3.55223, 4.664801, 5.756687], [0.705574, 7.294069, 16.678444], [-2.845392, 4.889813, 16.624736], [2.859871, 6.599887, 17.692172], [-0.690119, 4.237069, 17.721999], [0.723395, 5.968166, 18.746559], [1.439498, 8.32397, 18.747172], [-1.418582, 5.32015, 19.799897], [-0.708423, 2.954201, 19.798597], [0.721639, 9.377869, 20.836438], [1.431057, 7.018966, 20.840077], [-1.418368, 3.222977, 0.567148], [-0.709289, 0.864745, 0.568319], [0.718243, 7.285495, 1.603648], [1.434047, 4.926368, 1.603047], [-1.423166, 1.920467, 2.664493], [-0.705409, 4.278657, 2.663996], [0.709776, 5.998061, 3.687182], [-2.837986, 3.64126, 3.687342], [2.871715, 5.352064, 4.77689], [-0.718181, 2.995723, 4.776192], [-0.791329, 5.550501, 15.636752], [-1.373926, 3.261665, 15.649741], [0.733214, 8.633677, 14.425492], [1.471881, 6.114952, 14.427991], [-1.375917, 3.284856, 13.198796], [3.677885, 5.578447, 13.2], [0.705824, 7.308569, 12.179414], [-2.844686, 4.904442, 12.231602], [2.856827, 6.619791, 11.154869], [-0.687645, 4.256585, 11.123708], [0.714406, 6.001695, 10.118606], [-2.831096, 3.641267, 10.116812], [2.871634, 5.359836, 9.027247], [-0.720317, 2.993979, 9.027299], [-3.552623, 4.666578, 8.055098], [1.423032, 7.022592, 8.048774], [-1.445109, 4.072837, 6.90441], [-0.683439, 1.713987, 6.902472], [1.425992, 7.023228, 5.752187], [0.727768, 4.665921, 5.755703]]}, "relaxed_by_dft_angstrom": {"symbols": ["Co", "Co", "Co", "Co", "Co", "Co", "Co", "Co", "Co", "Co", "Co", "Co", "Co", "Co", "Co", "Co", "Co", "Co", "Co", "Co", "Co", "Co", "Co", "Co", "Co", "Co", "Co", "Co", "Co", "Co", "Co", "Co", "Co", "Co", "Co", "Co", "Co", "Co", "Co", "Co", "Co", "Co", "Co", "Co", "Co", "Co", "Co", "Co", "Co", "Co", "Co", "Co", "Co", "Co", "Co", "Co", "Co", "Co", "Co", "Co", "Co", "Co", "Co", "Tl", "Co", "Co", "Co", "Co", "Co", "Co", "Co", "Co", "Co", "Co", "Co", "Co", "Co", "Co", "Co", "Co"], "cell": [[4.280244, 4.716176, 0.0], [-4.280244, 4.716176, 0.0], [0.0, 0.786029, 21.322806]], "positions": [[0.759863, 2.538225, 16.639018], [1.431266, 4.842537, 16.705266], [-1.414404, 6.599734, 17.711305], [-0.704148, 8.95145, 17.722258], [-3.560441, 5.956979, 18.741125], [1.440565, 3.579791, 18.762445], [2.859799, 5.314122, 19.807702], [-0.704683, 7.659516, 19.805777], [0.717745, 4.659121, 20.843561], [-2.848971, 7.007184, 20.847786], [2.8549, 3.221791, 0.570952], [-0.707702, 5.579599, 0.575223], [0.711479, 2.571137, 1.606251], [-2.845581, 4.926422, 1.606679], [-1.431883, 6.637534, 2.665445], [3.576224, 4.275745, 2.662946], [0.700037, 1.291873, 3.689], [1.442531, 3.649805, 3.688887], [-1.417146, 5.36437, 4.777752], [-0.720598, 7.721708, 4.777414], [3.703503, 5.557994, 15.643411], [-1.387489, 7.953917, 15.601687], [0.63823, 3.621857, 14.430521], [-2.744514, 6.178347, 14.429298], [-1.392098, 7.993433, 13.249275], [-0.760697, 5.563363, 13.198468], [0.761313, 2.563151, 12.221206], [1.429719, 4.868098, 12.148217], [-1.418463, 6.625158, 11.129586], [-0.702734, 8.974031, 11.122523], [0.708669, 1.279213, 10.128299], [1.448006, 3.619676, 10.099263], [-1.406555, 5.354294, 9.01932], [-0.723268, 7.705983, 9.014032], [0.724425, 4.652364, 8.046802], [1.420906, 2.281709, 8.043472], [2.826131, 4.079579, 6.898659], [-0.682419, 6.439369, 6.895835], [1.422524, 2.322169, 5.746264], [-3.559465, 4.678002, 5.753309], [0.701655, 7.300196, 16.692031], [-2.848786, 4.897191, 16.651028], [2.862905, 6.601222, 17.706437], [-0.701118, 4.224523, 17.738166], [0.724699, 5.951338, 18.753226], [1.436295, 8.30336, 18.752774], [-1.420722, 5.31431, 19.805249], [-0.705856, 2.942137, 19.808994], [0.71574, 9.377825, 20.843884], [1.431705, 7.01124, 20.84516], [-1.423858, 3.225082, 0.571646], [-0.70939, 0.860621, 0.574297], [0.712419, 7.28953, 1.605585], [1.433748, 4.925624, 1.604164], [-1.432569, 1.921616, 2.664808], [-0.704131, 4.275641, 2.664536], [0.700852, 6.008495, 3.687728], [-2.838195, 3.650418, 3.689977], [2.864938, 5.362125, 4.776807], [-0.721694, 3.006216, 4.77923], [-0.762015, 5.519188, 15.637557], [-1.393561, 3.262939, 15.64587], [0.770827, 8.658328, 14.427321], [1.470571, 6.12352, 14.427095], [-1.392399, 3.299414, 13.211557], [3.707838, 5.591381, 13.205287], [0.700397, 7.327127, 12.169713], [-2.847551, 4.91988, 12.206635], [2.858497, 6.625159, 11.142994], [-0.699102, 4.245105, 11.106853], [0.713501, 5.990566, 10.112642], [-2.8357, 3.626463, 10.109731], [2.869921, 5.358486, 9.018024], [-0.720446, 2.9875, 9.010877], [-3.561823, 4.659306, 8.053789], [1.420586, 7.010535, 8.046666], [-1.455168, 4.083845, 6.899769], [-0.686933, 1.719878, 6.896245], [1.423343, 7.034699, 5.746778], [0.719031, 4.679893, 5.747649]]}}, {"cell": "(11-22) twin boundary with one Tl", "site": "in place of one Co, 0.2 Å from site 2, with like sites only 2.46 Å apart, 12 neighbours at 2.53–2.71 Å and the next at 3.40", "energy_from_the_grain_eV": -0.341, "dft_version": "0.2.0", "k_mesh": [5, 5, 2], "energy_eV": -416844.21680195647, "stress_GPa": [[-1.5631, -0.0616, 0.1345], [-0.0616, -2.9201, -0.2216], [0.1345, -0.2216, -4.0949]], "total_site_moment_bohr_magnetons": 150.63, "start_made_by": "relaxation in the learned potential PET-OMat", "start_angstrom": {"symbols": ["Co", "Co", "Co", "Co", "Co", "Co", "Co", "Co", "Co", "Co", "Co", "Co", "Co", "Co", "Co", "Co", "Co", "Co", "Co", "Co", "Co", "Co", "Co", "Co", "Co", "Co", "Co", "Co", "Co", "Co", "Co", "Co", "Co", "Co", "Co", "Co", "Co", "Co", "Co", "Co", "Co", "Co", "Co", "Co", "Co", "Co", "Co", "Co", "Co", "Co", "Co", "Co", "Co", "Co", "Co", "Co", "Co", "Co", "Co", "Co", "Co", "Co", "Co", "Co", "Co", "Co", "Co", "Co", "Co", "Co", "Co", "Co", "Tl", "Co", "Co", "Co", "Co", "Co", "Co", "Co"], "cell": [[4.280244, 4.716176, 0.0], [-4.280244, 4.716176, 0.0], [0.0, 0.786029, 21.322806]], "positions": [[0.735786, 2.511638, 16.591375], [1.426054, 4.872735, 16.59045], [-1.422147, 6.572921, 17.681868], [-0.691889, 8.933436, 17.682809], [-3.555024, 5.9371, 18.703293], [1.442716, 3.579797, 18.701518], [2.867562, 5.286219, 19.765796], [-0.697713, 7.645115, 19.763492], [0.731308, 4.630269, 20.798834], [-2.839156, 6.989741, 20.797757], [2.873282, 3.191108, 0.530075], [-0.698191, 5.549793, 0.527822], [0.731381, 2.536392, 1.565809], [-2.835694, 4.894218, 1.564208], [-1.410104, 6.601036, 2.622816], [3.588342, 4.244537, 2.623388], [0.725795, 1.245223, 3.653462], [1.458507, 3.601621, 3.654082], [-1.393208, 5.321322, 4.735927], [-0.700626, 7.671108, 4.72739], [3.564333, 5.546813, 15.617167], [-1.405555, 7.906305, 15.619848], [0.702322, 3.834117, 14.467516], [-2.823656, 6.182973, 14.467348], [-1.419232, 7.991056, 13.325447], [-0.706323, 5.645588, 13.306036], [0.726154, 2.589019, 12.354505], [1.417219, 4.945114, 12.326187], [-1.43849, 6.670845, 11.234087], [-0.681631, 8.978515, 11.303906], [0.772371, 1.345334, 10.245795], [1.373368, 3.630355, 10.253189], [-1.428545, 5.415173, 9.090072], [-0.715613, 7.656347, 9.082453], [0.618964, 4.711692, 8.023552], [1.405147, 2.416129, 8.080611], [2.878512, 4.012697, 6.794353], [-0.722733, 6.417848, 6.886306], [1.440604, 2.266069, 5.730186], [-3.533233, 4.609895, 5.707203], [0.734741, 7.226752, 16.590253], [-2.852143, 4.869036, 16.590154], [2.857521, 6.574379, 17.684562], [-0.69205, 4.217641, 17.679436], [0.72459, 5.936942, 18.703737], [1.442666, 8.295809, 18.701737], [-1.412728, 5.285943, 19.764621], [-0.697273, 2.929543, 19.763633], [0.731521, 9.346587, 20.798745], [1.441028, 6.98945, 20.797293], [-1.408307, 3.190795, 0.530019], [-0.697305, 0.834412, 0.528173], [0.73029, 7.249337, 1.564878], [1.447826, 4.893054, 1.562452], [-1.408357, 1.885296, 2.622107], [-0.691009, 4.248805, 2.617263], [0.725653, 5.95345, 3.648705], [-2.822293, 3.599749, 3.646627], [2.887407, 5.321011, 4.732959], [-0.708667, 2.972086, 4.721404], [-0.718151, 5.547749, 15.60631], [-1.403749, 3.184288, 15.617461], [0.696098, 8.544592, 14.467015], [1.459791, 6.187571, 14.461721], [-1.41237, 3.301985, 13.320665], [3.565129, 5.64023, 13.320252], [0.738388, 7.304891, 12.340712], [-2.861556, 4.942727, 12.336365], [2.847538, 6.719205, 11.299512], [-0.718787, 4.319459, 11.22677], [0.641024, 6.068341, 10.236401], [-2.860657, 3.693243, 10.191865], [2.86581, 5.407085, 9.022871], [-0.731939, 3.154517, 9.067649], [-3.412343, 4.775449, 7.995291], [1.303573, 7.203932, 7.99294], [-1.429416, 4.067372, 6.875724], [-0.616259, 1.774123, 6.781215], [1.434688, 6.965342, 5.722679], [0.742173, 4.62288, 5.734889]]}, "relaxed_by_dft_angstrom": {"symbols": ["Co", "Co", "Co", "Co", "Co", "Co", "Co", "Co", "Co", "Co", "Co", "Co", "Co", "Co", "Co", "Co", "Co", "Co", "Co", "Co", "Co", "Co", "Co", "Co", "Co", "Co", "Co", "Co", "Co", "Co", "Co", "Co", "Co", "Co", "Co", "Co", "Co", "Co", "Co", "Co", "Co", "Co", "Co", "Co", "Co", "Co", "Co", "Co", "Co", "Co", "Co", "Co", "Co", "Co", "Co", "Co", "Co", "Co", "Co", "Co", "Co", "Co", "Co", "Co", "Co", "Co", "Co", "Co", "Co", "Co", "Co", "Co", "Tl", "Co", "Co", "Co", "Co", "Co", "Co", "Co"], "cell": [[4.280244, 4.716176, 0.0], [-4.280244, 4.716176, 0.0], [0.0, 0.786029, 21.322806]], "positions": [[0.743439, 2.403391, 16.611535], [1.414856, 4.767315, 16.613463], [-1.415549, 6.455267, 17.687928], [-0.703684, 8.816821, 17.683452], [-3.556945, 5.81368, 18.715221], [1.440809, 3.463495, 18.713241], [2.861904, 5.154773, 19.760943], [-0.692951, 7.525445, 19.762193], [0.724532, 4.511737, 20.798224], [-2.830338, 6.882496, 20.798903], [2.869724, 3.081598, 0.527313], [-0.690125, 5.448693, 0.521141], [0.734811, 2.429844, 1.561915], [-2.830028, 4.795051, 1.556476], [-1.401307, 6.491791, 2.614786], [3.593256, 4.142211, 2.614943], [0.741806, 1.137694, 3.639117], [1.455449, 3.507716, 3.640153], [-1.362732, 5.212848, 4.715804], [-0.686684, 7.566297, 4.704232], [3.515144, 5.366948, 15.606765], [-1.365512, 7.716945, 15.603438], [0.74143, 3.870342, 14.497954], [-2.880524, 6.229616, 14.481984], [-1.401561, 8.294464, 13.355445], [-0.741299, 5.938259, 13.361518], [0.743446, 2.832013, 12.33529], [1.38091, 5.177169, 12.33081], [-1.407288, 6.903575, 11.274542], [-0.71832, 9.221268, 11.304158], [0.796639, 1.570339, 10.232799], [1.351713, 3.856854, 10.251885], [-1.404534, 5.576527, 9.140141], [-0.78611, 7.810209, 9.121207], [0.646442, 4.980276, 8.025004], [1.334573, 2.681652, 8.031546], [3.004638, 4.000048, 6.819038], [-0.832373, 6.384078, 6.884569], [1.445223, 2.148215, 5.69857], [-3.484357, 4.470159, 5.700038], [0.742596, 7.120586, 16.614742], [-2.869227, 4.76784, 16.609999], [2.86534, 6.454459, 17.687411], [-0.703639, 4.101046, 17.685021], [0.722925, 5.814472, 18.716057], [1.441718, 8.178714, 18.712278], [-1.41791, 5.155776, 19.761378], [-0.692972, 2.80828, 19.76182], [0.726554, 9.227284, 20.797507], [1.451411, 6.8811, 20.798206], [-1.411021, 3.080649, 0.52654], [-0.686719, 0.728263, 0.520804], [0.730538, 7.141574, 1.555625], [1.452514, 4.792987, 1.552031], [-1.404558, 1.764937, 2.600699], [-0.684273, 4.154348, 2.597883], [0.751259, 5.847269, 3.639702], [-2.825407, 3.493931, 3.628884], [2.901359, 5.208189, 4.716116], [-0.731129, 2.860185, 4.658923], [-0.765465, 5.368322, 15.612027], [-1.367353, 3.002718, 15.609594], [0.733872, 8.581104, 14.489615], [1.402374, 6.231648, 14.490276], [-1.394328, 3.598717, 13.37126], [3.524283, 5.950343, 13.361852], [0.761103, 7.550579, 12.316281], [-2.893616, 5.179524, 12.317497], [2.87761, 6.941489, 11.274484], [-0.761652, 4.543504, 11.25823], [0.672323, 6.265999, 10.232068], [-2.902842, 3.893963, 10.189154], [2.905738, 5.584374, 8.990239], [-0.749184, 3.339075, 9.098211], [-3.298861, 5.058194, 7.931554], [1.212925, 7.44255, 7.984446], [-1.375431, 4.034327, 6.863068], [-0.621702, 1.79468, 6.709573], [1.387482, 6.7907, 5.766624], [0.76791, 4.461457, 5.759643]]}}, {"cell": "clean (10-13) twin boundary", "dft_version": "0.2.0", "k_mesh": [5, 4, 2], "energy_eV": -492624.10364061885, "stress_GPa": [[1.2645, -0.041, 0.0491], [-0.041, -0.2056, 0.6245], [0.0491, 0.6245, -1.3736]], "total_site_moment_bohr_magnetons": 182.85, "start_made_by": "relaxation in the learned potential PET-OMat", "start_angstrom": {"symbols": ["Co", "Co", "Co", "Co", "Co", "Co", "Co", "Co", "Co", "Co", "Co", "Co", "Co", "Co", "Co", "Co", "Co", "Co", "Co", "Co", "Co", "Co", "Co", "Co", "Co", "Co", "Co", "Co", "Co", "Co", "Co", "Co", "Co", "Co", "Co", "Co", "Co", "Co", "Co", "Co", "Co", "Co", "Co", "Co", "Co", "Co", "Co", "Co", "Co", "Co", "Co", "Co", "Co", "Co", "Co", "Co", "Co", "Co", "Co", "Co", "Co", "Co", "Co", "Co", "Co", "Co", "Co", "Co", "Co", "Co", "Co", "Co", "Co", "Co", "Co", "Co", "Co", "Co", "Co", "Co", "Co", "Co", "Co", "Co", "Co", "Co", "Co", "Co", "Co", "Co", "Co", "Co", "Co", "Co", "Co", "Co"], "cell": [[7.4136, -0.0, -0.0], [-1.2356, 7.573413, -0.0], [-1.215007, 3.408036, 18.323157]], "positions": [[-0.071308, 6.622977, 14.481164], [2.400143, 10.134631, 14.23582], [1.165683, 8.470798, 15.61734], [-0.070311, 4.372035, 15.399248], [2.402095, 10.296046, 16.721732], [1.16606, 6.199172, 16.549107], [-0.068477, 4.54036, 17.865821], [-0.068237, 8.03134, 17.679883], [2.383431, 2.960263, 0.669732], [2.383671, 6.451243, 0.483794], [1.149134, 4.792431, 1.800508], [-0.086902, 0.695556, 1.627882], [2.385504, 6.619567, 2.950367], [1.149511, 2.520805, 2.732275], [-0.084949, 0.856972, 4.113794], [2.386501, 4.368625, 3.86845], [3.635179, 8.303129, 13.210129], [1.162331, 4.779273, 13.293184], [-0.075213, 2.949952, 12.064503], [-0.074289, 6.498415, 12.054003], [1.15883, 4.775444, 10.830948], [1.159183, 8.288173, 10.879035], [2.392717, 6.615387, 9.615849], [1.15929, 2.550564, 9.904503], [1.155904, 8.441039, 8.445111], [-0.077523, 4.376215, 8.733765], [1.156011, 2.70343, 7.470579], [1.156364, 6.216159, 7.518666], [2.389483, 4.493188, 6.295611], [2.390407, 8.041651, 6.285111], [1.152863, 6.21233, 5.05643], [1.151215, 2.688474, 5.139485], [2.399892, 6.622977, 14.481164], [4.871343, 10.134631, 14.23582], [3.636883, 8.470798, 15.61734], [2.400889, 4.372035, 15.399248], [4.873295, 10.296046, 16.721732], [3.63726, 6.199172, 16.549107], [2.402723, 4.54036, 17.865821], [2.402963, 8.03134, 17.679883], [4.854631, 2.960263, 0.669732], [4.854871, 6.451243, 0.483794], [3.620334, 4.792431, 1.800508], [2.384298, 0.695556, 1.627882], [4.856704, 6.619567, 2.950367], [3.620711, 2.520805, 2.732275], [2.386251, 0.856972, 4.113794], [4.857701, 4.368625, 3.86845], [-1.307221, 8.303129, 13.210129], [3.633531, 4.779273, 13.293184], [2.395987, 2.949952, 12.064503], [2.396911, 6.498415, 12.054003], [3.63003, 4.775444, 10.830948], [3.630383, 8.288173, 10.879035], [4.863917, 6.615387, 9.615849], [3.63049, 2.550564, 9.904503], [3.627104, 8.441039, 8.445111], [2.393677, 4.376215, 8.733765], [3.627211, 2.70343, 7.470579], [3.627564, 6.216159, 7.518666], [4.860683, 4.493188, 6.295611], [4.861607, 8.041651, 6.285111], [3.624063, 6.21233, 5.05643], [3.622415, 2.688474, 5.139485], [4.871092, 6.622977, 14.481164], [-0.071057, 10.134631, 14.23582], [-1.305517, 8.470798, 15.61734], [4.872089, 4.372035, 15.399248], [-0.069105, 10.296046, 16.721732], [-1.30514, 6.199172, 16.549107], [4.873923, 4.54036, 17.865821], [4.874163, 8.03134, 17.679883], [-0.087769, 2.960263, 0.669732], [-0.087529, 6.451243, 0.483794], [6.091534, 4.792431, 1.800508], [4.855498, 0.695556, 1.627882], [-0.085696, 6.619567, 2.950367], [6.091911, 2.520805, 2.732275], [4.857451, 0.856972, 4.113794], [-0.084699, 4.368625, 3.86845], [1.163979, 8.303129, 13.210129], [6.104731, 4.779273, 13.293184], [4.867187, 2.949952, 12.064503], [4.868111, 6.498415, 12.054003], [6.10123, 4.775444, 10.830948], [-1.312017, 8.288173, 10.879035], [-0.078483, 6.615387, 9.615849], [6.10169, 2.550564, 9.904503], [-1.315296, 8.441039, 8.445111], [4.864877, 4.376215, 8.733765], [6.098411, 2.70343, 7.470579], [6.098764, 6.216159, 7.518666], [-0.081717, 4.493188, 6.295611], [-0.080793, 8.041651, 6.285111], [6.095263, 6.21233, 5.05643], [6.093615, 2.688474, 5.139485]]}, "relaxed_by_dft_angstrom": {"symbols": ["Co", "Co", "Co", "Co", "Co", "Co", "Co", "Co", "Co", "Co", "Co", "Co", "Co", "Co", "Co", "Co", "Co", "Co", "Co", "Co", "Co", "Co", "Co", "Co", "Co", "Co", "Co", "Co", "Co", "Co", "Co", "Co", "Co", "Co", "Co", "Co", "Co", "Co", "Co", "Co", "Co", "Co", "Co", "Co", "Co", "Co", "Co", "Co", "Co", "Co", "Co", "Co", "Co", "Co", "Co", "Co", "Co", "Co", "Co", "Co", "Co", "Co", "Co", "Co", "Co", "Co", "Co", "Co", "Co", "Co", "Co", "Co", "Co", "Co", "Co", "Co", "Co", "Co", "Co", "Co", "Co", "Co", "Co", "Co", "Co", "Co", "Co", "Co", "Co", "Co", "Co", "Co", "Co", "Co", "Co", "Co"], "cell": [[7.4136, 0.0, 0.0], [-1.2356, 7.573413, 0.0], [-1.215007, 3.408036, 18.323157]], "positions": [[-0.06932, 6.64885, 14.47396], [2.400984, 10.188951, 14.239893], [1.166637, 8.493924, 15.610114], [-0.069882, 4.396785, 15.414468], [2.402877, 10.306472, 16.720107], [1.166482, 6.215333, 16.553379], [-0.067511, 4.54457, 17.866509], [-0.068581, 8.035026, 17.674411], [2.383775, 2.956576, 0.675203], [2.382705, 6.447033, 0.483105], [1.148712, 4.776269, 1.796236], [-0.087683, 0.68513, 1.629508], [2.385076, 6.594818, 2.935146], [1.148557, 2.497679, 2.739501], [-0.08579, 0.802652, 4.109722], [2.384514, 4.342753, 3.875654], [3.637808, 8.35349, 13.205769], [1.164238, 4.825351, 13.292336], [-0.073833, 2.960245, 12.063854], [-0.073758, 6.544958, 12.053278], [1.159217, 4.806254, 10.841246], [1.15712, 8.32475, 10.874947], [2.392562, 6.612077, 9.636264], [1.158405, 2.586865, 9.895426], [1.156789, 8.404738, 8.454189], [-0.077368, 4.379525, 8.713351], [1.158074, 2.666853, 7.474667], [1.155977, 6.185349, 7.508368], [2.388952, 4.446644, 6.296336], [2.389027, 8.031358, 6.285761], [1.150956, 6.166251, 5.057279], [1.148586, 2.638112, 5.143846], [2.40188, 6.64885, 14.47396], [4.872184, 10.188951, 14.239893], [3.637837, 8.493924, 15.610114], [2.401318, 4.396785, 15.414468], [4.874077, 10.306472, 16.720107], [3.637682, 6.215333, 16.553379], [2.403689, 4.54457, 17.866509], [2.402619, 8.035026, 17.674411], [4.854975, 2.956576, 0.675203], [4.853905, 6.447033, 0.483105], [3.619912, 4.776269, 1.796236], [2.383517, 0.68513, 1.629508], [4.856276, 6.594818, 2.935146], [3.619757, 2.497679, 2.739501], [2.38541, 0.802652, 4.109722], [4.855714, 4.342753, 3.875654], [-1.304592, 8.35349, 13.205769], [3.635438, 4.825351, 13.292336], [2.397367, 2.960245, 12.063854], [2.397442, 6.544958, 12.053278], [3.630417, 4.806254, 10.841246], [3.62832, 8.32475, 10.874947], [4.863762, 6.612077, 9.636264], [3.629605, 2.586865, 9.895426], [3.627989, 8.404738, 8.454189], [2.393832, 4.379525, 8.713351], [3.629274, 2.666853, 7.474667], [3.627177, 6.185349, 7.508368], [4.860152, 4.446644, 6.296336], [4.860227, 8.031358, 6.285761], [3.622156, 6.166251, 5.057279], [3.619786, 2.638112, 5.143846], [4.87308, 6.64885, 14.47396], [-0.070216, 10.188951, 14.239893], [-1.304563, 8.493924, 15.610114], [4.872518, 4.396785, 15.414468], [-0.068323, 10.306472, 16.720107], [-1.304718, 6.215333, 16.553379], [4.874889, 4.54457, 17.866509], [4.873819, 8.035026, 17.674411], [-0.087425, 2.956576, 0.675203], [-0.088495, 6.447033, 0.483105], [6.091112, 4.776269, 1.796236], [4.854717, 0.68513, 1.629508], [-0.086124, 6.594818, 2.935146], [6.090957, 2.497679, 2.739501], [4.85661, 0.802652, 4.109722], [-0.086686, 4.342753, 3.875654], [1.166608, 8.35349, 13.205769], [6.106638, 4.825351, 13.292336], [4.868567, 2.960245, 12.063854], [4.868642, 6.544958, 12.053278], [6.101617, 4.806254, 10.841246], [-1.31408, 8.32475, 10.874947], [-0.078638, 6.612077, 9.636264], [6.100805, 2.586865, 9.895426], [-1.314411, 8.404738, 8.454189], [4.865032, 4.379525, 8.713351], [6.100474, 2.666853, 7.474667], [6.098377, 6.185349, 7.508368], [-0.082248, 4.446644, 6.296336], [-0.082173, 8.031358, 6.285761], [6.093356, 6.166251, 5.057279], [6.090986, 2.638112, 5.143846]]}}, {"cell": "(10-13) twin boundary with one Tl", "site": "in place of one Co, 0.0 Å from site 4, with like sites only 2.47 Å apart, 12 neighbours at 2.58–2.67 Å and the next at 3.49", "energy_from_the_grain_eV": -0.724, "dft_version": "0.2.0", "k_mesh": [5, 4, 2], "energy_eV": -498949.2511945447, "stress_GPa": [[-1.7283, -0.0282, 0.0447], [-0.0282, -1.9685, 0.7412], [0.0447, 0.7412, -4.0332]], "total_site_moment_bohr_magnetons": 180.06, "start_made_by": "relaxation in the learned potential PET-OMat", "start_angstrom": {"symbols": ["Co", "Co", "Co", "Co", "Co", "Co", "Co", "Co", "Co", "Co", "Co", "Co", "Co", "Co", "Co", "Co", "Co", "Co", "Co", "Co", "Co", "Co", "Co", "Co", "Co", "Co", "Co", "Co", "Co", "Tl", "Co", "Co", "Co", "Co", "Co", "Co", "Co", "Co", "Co", "Co", "Co", "Co", "Co", "Co", "Co", "Co", "Co", "Co", "Co", "Co", "Co", "Co", "Co", "Co", "Co", "Co", "Co", "Co", "Co", "Co", "Co", "Co", "Co", "Co", "Co", "Co", "Co", "Co", "Co", "Co", "Co", "Co", "Co", "Co", "Co", "Co", "Co", "Co", "Co", "Co", "Co", "Co", "Co", "Co", "Co", "Co", "Co", "Co", "Co", "Co", "Co", "Co", "Co", "Co", "Co", "Co"], "cell": [[7.4136, 0.0, 0.0], [-1.2356, 7.573413, 0.0], [-1.215007, 3.408036, 18.323157]], "positions": [[-0.066021, 6.656459, 14.486346], [2.404197, 10.196581, 14.253995], [1.169159, 8.501237, 15.621153], [-0.067096, 4.403134, 15.420585], [2.404482, 10.313433, 16.720966], [1.168551, 6.220831, 16.553307], [-0.067699, 4.549662, 17.856401], [-0.067748, 8.039836, 17.668511], [2.381667, 2.962828, 0.660514], [2.383011, 6.450112, 0.470844], [1.146514, 4.782333, 1.776877], [-0.08504, 0.690175, 1.61245], [2.38513, 6.595828, 2.914695], [1.140582, 2.50666, 2.719041], [-0.084017, 0.791217, 4.093079], [2.370567, 4.350087, 3.845695], [3.643124, 8.358567, 13.238398], [1.166058, 4.832427, 13.310177], [-0.072272, 2.966137, 12.088945], [-0.073574, 6.549451, 12.078095], [1.158306, 4.815142, 10.868737], [1.150472, 8.331978, 10.922476], [2.391992, 6.620047, 9.66583], [1.149122, 2.596562, 9.923737], [1.12117, 8.445412, 8.582953], [-0.080454, 4.369162, 8.732703], [1.160136, 2.664926, 7.483547], [1.108641, 6.123835, 7.57621], [2.381583, 4.461508, 6.300545], [2.389723, 8.082812, 6.291948], [1.10337, 6.102935, 4.997223], [1.149122, 2.63235, 5.14184], [2.405739, 6.653613, 14.488571], [4.875703, 10.195237, 14.252274], [3.639523, 8.500884, 15.621085], [2.403583, 4.402164, 15.41981], [4.876316, 10.312013, 16.717538], [3.641241, 6.220203, 16.553061], [2.40491, 4.553125, 17.854046], [2.404563, 8.038284, 17.670586], [4.858764, 2.962662, 0.658995], [4.857752, 6.448971, 0.468147], [3.620092, 4.785998, 1.777177], [2.382287, 0.685967, 1.597843], [4.863565, 6.59599, 2.903494], [3.621814, 2.507441, 2.702628], [2.351635, 0.832021, 3.992119], [4.872088, 4.351998, 3.84765], [-1.298854, 8.361292, 13.217333], [3.637971, 4.832571, 13.309795], [2.396479, 2.970124, 12.088441], [2.397468, 6.550052, 12.076778], [3.630682, 4.820734, 10.86864], [3.625489, 8.332648, 10.92495], [4.868535, 6.616887, 9.674122], [3.629734, 2.599044, 9.939629], [3.663658, 8.445143, 8.581736], [2.380545, 4.389091, 8.752063], [3.626588, 2.775554, 7.558097], [3.671495, 6.11939, 7.576521], [4.873628, 4.430637, 6.299631], [4.962888, 8.010332, 6.289373], [3.666135, 6.098136, 4.996638], [3.615449, 2.754475, 5.064824], [4.878201, 6.656227, 14.486872], [-0.067308, 10.195382, 14.25251], [-1.301916, 8.501323, 15.613671], [4.875073, 4.403038, 15.420323], [-0.066637, 10.312924, 16.719505], [-1.301491, 6.221555, 16.551874], [4.879478, 4.549539, 17.856643], [4.877137, 8.038516, 17.666591], [-0.08584, 2.959955, 0.658421], [-0.089026, 6.449893, 0.468194], [6.09389, 4.774654, 1.774432], [4.856834, 0.686319, 1.595928], [-0.093056, 6.587567, 2.906542], [6.09938, 2.497588, 2.715186], [4.889029, 0.830818, 3.992323], [-0.090428, 4.330285, 3.86383], [1.173579, 8.359403, 13.237348], [6.109529, 4.832056, 13.311441], [4.870771, 2.969453, 12.08958], [4.871774, 6.549846, 12.078229], [6.103468, 4.80795, 10.870935], [-1.315029, 8.329025, 10.894209], [-0.085322, 6.60679, 9.672618], [6.107929, 2.587295, 9.926778], [-1.311519, 8.394235, 8.473738], [4.881732, 4.38943, 8.748385], [6.102171, 2.657192, 7.486205], [6.10012, 6.161259, 7.533591], [-0.087672, 4.428726, 6.298648], [-0.184417, 8.01944, 6.286129], [6.094412, 6.142653, 5.040199], [6.089679, 2.624293, 5.137967]]}, "relaxed_by_dft_angstrom": {"symbols": ["Co", "Co", "Co", "Co", "Co", "Co", "Co", "Co", "Co", "Co", "Co", "Co", "Co", "Co", "Co", "Co", "Co", "Co", "Co", "Co", "Co", "Co", "Co", "Co", "Co", "Co", "Co", "Co", "Co", "Tl", "Co", "Co", "Co", "Co", "Co", "Co", "Co", "Co", "Co", "Co", "Co", "Co", "Co", "Co", "Co", "Co", "Co", "Co", "Co", "Co", "Co", "Co", "Co", "Co", "Co", "Co", "Co", "Co", "Co", "Co", "Co", "Co", "Co", "Co", "Co", "Co", "Co", "Co", "Co", "Co", "Co", "Co", "Co", "Co", "Co", "Co", "Co", "Co", "Co", "Co", "Co", "Co", "Co", "Co", "Co", "Co", "Co", "Co", "Co", "Co", "Co", "Co", "Co", "Co", "Co", "Co"], "cell": [[7.4136, 0.0, 0.0], [-1.2356, 7.573413, 0.0], [-1.215007, 3.408036, 18.323157]], "positions": [[-0.065633, 6.652097, 14.483355], [2.404893, 10.189717, 14.261995], [1.169511, 8.50369, 15.61299], [-0.066864, 4.399666, 15.422956], [2.405304, 10.314583, 16.715569], [1.168829, 6.214084, 16.558856], [-0.066281, 4.552787, 17.848679], [-0.067978, 8.035191, 17.673041], [2.381009, 2.969992, 0.650591], [2.383317, 6.444181, 0.471772], [1.148867, 4.787736, 1.769017], [-0.085157, 0.685762, 1.619501], [2.387428, 6.606723, 2.903854], [1.146173, 2.500531, 2.724385], [-0.082892, 0.814909, 4.067195], [2.374168, 4.343658, 3.85112], [3.642924, 8.346622, 13.246985], [1.165398, 4.818753, 13.299694], [-0.072535, 2.951607, 12.085147], [-0.074298, 6.538602, 12.080204], [1.157511, 4.804744, 10.873426], [1.149965, 8.318921, 10.923674], [2.391995, 6.630886, 9.671851], [1.152471, 2.585169, 9.914938], [1.120999, 8.463563, 8.580937], [-0.084975, 4.361952, 8.740099], [1.152747, 2.68707, 7.482926], [1.090175, 6.13182, 7.568591], [2.374631, 4.493377, 6.300181], [2.386255, 8.053858, 6.294191], [1.090306, 6.112417, 5.003796], [1.145408, 2.654462, 5.138378], [2.405974, 6.646488, 14.485929], [4.877175, 10.188933, 14.256604], [3.639643, 8.503858, 15.613148], [2.403837, 4.396473, 15.424582], [4.877534, 10.31507, 16.710595], [3.640816, 6.213556, 16.559473], [2.405785, 4.558594, 17.84531], [2.405387, 8.0281, 17.679984], [4.86092, 2.96782, 0.650325], [4.858942, 6.445008, 0.472112], [3.621449, 4.791771, 1.772364], [2.383929, 0.676021, 1.609511], [4.864024, 6.597192, 2.901163], [3.621694, 2.505005, 2.699911], [2.355874, 0.848452, 4.001694], [4.87674, 4.336043, 3.848012], [-1.297749, 8.349962, 13.225889], [3.639511, 4.817607, 13.297735], [2.395062, 2.959369, 12.089812], [2.396024, 6.533512, 12.082469], [3.629004, 4.814203, 10.873313], [3.622762, 8.319035, 10.927158], [4.864014, 6.61496, 9.671904], [3.625877, 2.599559, 9.948534], [3.658881, 8.460535, 8.580292], [2.381126, 4.386391, 8.747454], [3.62283, 2.782606, 7.551857], [3.687013, 6.128207, 7.565025], [4.887478, 4.452284, 6.298266], [4.962974, 8.015194, 6.291992], [3.681358, 6.108114, 5.008024], [3.618201, 2.769531, 5.069485], [4.877995, 6.650198, 14.48431], [-0.067792, 10.187902, 14.258059], [-1.301857, 8.501955, 15.606698], [4.874881, 4.398654, 15.425024], [-0.066054, 10.314992, 16.712538], [-1.3015, 6.213975, 16.561163], [4.879077, 4.552651, 17.84855], [4.878346, 8.035509, 17.670337], [-0.084828, 2.963995, 0.649528], [-0.087358, 6.448373, 0.470442], [6.095164, 4.785333, 1.761433], [4.856789, 0.674156, 1.608022], [-0.093576, 6.590621, 2.901449], [6.097556, 2.492207, 2.721993], [4.885422, 0.844938, 4.001887], [-0.090865, 4.322405, 3.856368], [1.176279, 8.349313, 13.243977], [6.110998, 4.8202, 13.301585], [4.8722, 2.95677, 12.092186], [4.872426, 6.538641, 12.081436], [6.100938, 4.803442, 10.879136], [-1.318254, 8.318196, 10.89421], [-0.08703, 6.608275, 9.671265], [6.101132, 2.577698, 9.918812], [-1.313014, 8.418802, 8.494709], [4.880481, 4.375024, 8.748308], [6.108274, 2.670093, 7.483167], [6.098441, 6.175441, 7.528344], [-0.094094, 4.448753, 6.295612], [-0.191779, 8.032057, 6.292741], [6.095624, 6.163769, 5.049468], [6.10297, 2.638051, 5.137688]]}}, {"cell": "(10-13) twin boundary with one Tl", "site": "in place of one Co, 0.1 Å from site 7, with like sites only 2.45 Å apart, 12 neighbours at 2.54–2.66 Å and the next at 3.42", "energy_from_the_grain_eV": -0.286, "dft_version": "0.2.0", "k_mesh": [5, 4, 2], "energy_eV": -498948.8121901057, "stress_GPa": [[-1.5137, -0.0178, 0.0273], [-0.0178, -2.5728, 0.6722], [0.0273, 0.6722, -4.0531]], "total_site_moment_bohr_magnetons": 180.16, "start_made_by": "relaxation in the learned potential PET-OMat", "start_angstrom": {"symbols": ["Co", "Co", "Co", "Co", "Co", "Co", "Co", "Co", "Co", "Co", "Co", "Co", "Co", "Co", "Co", "Co", "Co", "Tl", "Co", "Co", "Co", "Co", "Co", "Co", "Co", "Co", "Co", "Co", "Co", "Co", "Co", "Co", "Co", "Co", "Co", "Co", "Co", "Co", "Co", "Co", "Co", "Co", "Co", "Co", "Co", "Co", "Co", "Co", "Co", "Co", "Co", "Co", "Co", "Co", "Co", "Co", "Co", "Co", "Co", "Co", "Co", "Co", "Co", "Co", "Co", "Co", "Co", "Co", "Co", "Co", "Co", "Co", "Co", "Co", "Co", "Co", "Co", "Co", "Co", "Co", "Co", "Co", "Co", "Co", "Co", "Co", "Co", "Co", "Co", "Co", "Co", "Co", "Co", "Co", "Co", "Co"], "cell": [[7.4136, 0.0, 0.0], [-1.2356, 7.573413, 0.0], [-1.215007, 3.408036, 18.323157]], "positions": [[-0.109257, 6.71929, 14.537117], [2.401549, 10.200657, 14.251708], [1.183704, 8.489913, 15.651643], [-0.107751, 4.382162, 15.536012], [2.413003, 10.300806, 16.756981], [1.170522, 6.217246, 16.577309], [-0.066479, 4.550432, 17.910573], [-0.066063, 8.031437, 17.702378], [2.385886, 2.960239, 0.694519], [2.38682, 6.446616, 0.510814], [1.14927, 4.778476, 1.81118], [-0.088654, 0.686701, 1.650282], [2.385972, 6.59561, 2.946188], [1.150048, 2.498239, 2.746329], [-0.086206, 0.804005, 4.113927], [2.384055, 4.343619, 3.877192], [3.650687, 8.383859, 13.215837], [1.167964, 4.79244, 13.272206], [-0.124791, 2.848434, 11.973139], [-0.134188, 6.647369, 11.994075], [1.15902, 4.81946, 10.695345], [1.155135, 8.317613, 10.840093], [2.399065, 6.625159, 9.60411], [1.1584, 2.588527, 9.851038], [1.158633, 8.409895, 8.431756], [-0.087939, 4.384162, 8.678596], [1.159196, 2.66939, 7.451044], [1.156878, 6.188077, 7.490816], [2.388887, 4.450415, 6.282125], [2.389419, 8.032076, 6.278009], [1.150975, 6.168635, 5.053624], [1.145764, 2.639356, 5.136027], [2.453689, 6.719455, 14.532129], [4.8766, 10.212772, 14.258404], [3.64527, 8.515056, 15.630612], [2.446901, 4.381309, 15.536033], [4.869653, 10.310325, 16.763607], [3.648046, 6.229852, 16.590998], [2.408773, 4.55092, 17.908625], [2.407839, 8.033849, 17.704793], [4.857878, 2.960561, 0.700547], [4.854349, 6.449821, 0.51279], [3.620962, 4.777228, 1.812872], [2.38543, 0.683334, 1.652215], [4.856273, 6.595151, 2.947485], [3.620115, 2.498276, 2.74927], [2.385177, 0.804509, 4.114364], [4.854704, 4.343192, 3.882153], [-1.313173, 8.364135, 13.212878], [3.73129, 4.843456, 13.306767], [2.443366, 2.830873, 11.98106], [2.465722, 6.647079, 11.995112], [3.626637, 4.813245, 10.841507], [3.631176, 8.352903, 10.856725], [4.858297, 6.613552, 9.623489], [3.635704, 2.598689, 9.863668], [3.631059, 8.409114, 8.438521], [2.405643, 4.386228, 8.679322], [3.634354, 2.668225, 7.459414], [3.629658, 6.191276, 7.492375], [4.859277, 4.449127, 6.292544], [4.859025, 8.03404, 6.27635], [3.622405, 6.167138, 5.055128], [3.616617, 2.639023, 5.141432], [4.873941, 6.66673, 14.497693], [-0.064614, 10.063411, 14.366579], [-1.320838, 8.489263, 15.649922], [4.874203, 4.403675, 15.456097], [-0.067211, 10.303046, 16.771616], [-1.309218, 6.220015, 16.593546], [4.875106, 4.547121, 17.896815], [4.873011, 8.042119, 17.708581], [-0.088774, 2.962024, 0.699759], [-0.088935, 6.446651, 0.512948], [6.090402, 4.778748, 1.815227], [4.857431, 0.686583, 1.651021], [-0.086239, 6.596196, 2.946698], [6.091642, 2.499088, 2.750999], [4.855871, 0.804247, 4.114441], [-0.086759, 4.344042, 3.877395], [1.175633, 8.336594, 13.218023], [6.016978, 4.850088, 13.305194], [4.869776, 2.973054, 12.059843], [4.866486, 6.585338, 12.043037], [6.102569, 4.820446, 10.838529], [-1.31885, 8.32571, 10.839495], [-0.081792, 6.619418, 9.596817], [6.09316, 2.610257, 9.858797], [-1.318393, 8.411803, 8.434117], [4.864632, 4.390782, 8.705719], [6.097668, 2.668718, 7.457346], [6.094464, 6.191171, 7.49331], [-0.083188, 4.451392, 6.282127], [-0.082998, 8.031823, 6.277515], [6.092232, 6.16748, 5.055443], [6.089101, 2.639911, 5.140444]]}, "relaxed_by_dft_angstrom": {"symbols": ["Co", "Co", "Co", "Co", "Co", "Co", "Co", "Co", "Co", "Co", "Co", "Co", "Co", "Co", "Co", "Co", "Co", "Tl", "Co", "Co", "Co", "Co", "Co", "Co", "Co", "Co", "Co", "Co", "Co", "Co", "Co", "Co", "Co", "Co", "Co", "Co", "Co", "Co", "Co", "Co", "Co", "Co", "Co", "Co", "Co", "Co", "Co", "Co", "Co", "Co", "Co", "Co", "Co", "Co", "Co", "Co", "Co", "Co", "Co", "Co", "Co", "Co", "Co", "Co", "Co", "Co", "Co", "Co", "Co", "Co", "Co", "Co", "Co", "Co", "Co", "Co", "Co", "Co", "Co", "Co", "Co", "Co", "Co", "Co", "Co", "Co", "Co", "Co", "Co", "Co", "Co", "Co", "Co", "Co", "Co", "Co"], "cell": [[7.4136, 0.0, 0.0], [-1.2356, 7.573413, 0.0], [-1.215007, 3.408036, 18.323157]], "positions": [[-0.125205, 6.718987, 14.535289], [2.405039, 10.193044, 14.263127], [1.182772, 8.501088, 15.647103], [-0.10052, 4.381856, 15.527136], [2.409606, 10.313233, 16.745404], [1.169271, 6.215706, 16.590206], [-0.065957, 4.562808, 17.903443], [-0.067984, 8.028028, 17.70744], [2.386003, 2.970169, 0.693523], [2.388617, 6.443399, 0.519481], [1.149009, 4.78843, 1.803712], [-0.089042, 0.686042, 1.658722], [2.384669, 6.599601, 2.945369], [1.149957, 2.497041, 2.754741], [-0.08604, 0.807439, 4.11166], [2.381845, 4.344041, 3.882068], [3.646165, 8.391136, 13.207981], [1.168933, 4.768217, 13.266394], [-0.126136, 2.841019, 11.979292], [-0.132226, 6.61989, 12.002252], [1.15925, 4.801078, 10.681079], [1.156873, 8.294654, 10.829134], [2.402702, 6.624744, 9.589587], [1.163351, 2.58281, 9.858769], [1.161366, 8.414798, 8.427522], [-0.087421, 4.391762, 8.683848], [1.161791, 2.6764, 7.458753], [1.158814, 6.195769, 7.493996], [2.391783, 4.455781, 6.281225], [2.38798, 8.038593, 6.280307], [1.149795, 6.175224, 5.058785], [1.143983, 2.646623, 5.137031], [2.466557, 6.716293, 14.535037], [4.872636, 10.207678, 14.263108], [3.644993, 8.52989, 15.626707], [2.441124, 4.381034, 15.527222], [4.869491, 10.323727, 16.750763], [3.64813, 6.23162, 16.599598], [2.406966, 4.559686, 17.902636], [2.408335, 8.031822, 17.715671], [4.85713, 2.962447, 0.701439], [4.853623, 6.453734, 0.518734], [3.621466, 4.782633, 1.809573], [2.384964, 0.681398, 1.659993], [4.856467, 6.599764, 2.940909], [3.619386, 2.498797, 2.754967], [2.384219, 0.808709, 4.113926], [4.853834, 4.344726, 3.886238], [-1.320464, 8.348517, 13.204279], [3.736278, 4.835785, 13.300224], [2.446078, 2.808998, 12.003072], [2.464762, 6.624738, 12.003968], [3.62942, 4.798027, 10.84201], [3.641516, 8.356464, 10.855774], [4.857271, 6.599339, 9.625353], [3.629442, 2.591567, 9.861435], [3.633358, 8.408113, 8.440789], [2.408039, 4.395133, 8.685339], [3.640239, 2.668894, 7.459342], [3.632139, 6.203032, 7.484868], [4.859602, 4.45378, 6.291714], [4.860253, 8.041312, 6.276019], [3.621855, 6.174512, 5.058403], [3.61602, 2.64646, 5.13892], [4.87223, 6.690947, 14.504859], [-0.06365, 10.04705, 14.360378], [-1.321039, 8.508082, 15.64399], [4.873723, 4.410685, 15.463], [-0.065797, 10.310625, 16.77743], [-1.31071, 6.219533, 16.601679], [4.874599, 4.554148, 17.894955], [4.872281, 8.039102, 17.720563], [-0.089544, 2.96901, 0.696508], [-0.092239, 6.44616, 0.521003], [6.089628, 4.783316, 1.81062], [4.855836, 0.684471, 1.660527], [-0.085781, 6.601028, 2.944052], [6.091487, 2.499298, 2.756399], [4.855303, 0.80837, 4.111384], [-0.086148, 4.344538, 3.881542], [1.179078, 8.29747, 13.230469], [6.012161, 4.844457, 13.298723], [4.870191, 2.97259, 12.046007], [4.862662, 6.573631, 12.044613], [6.097608, 4.809282, 10.838506], [-1.323893, 8.307551, 10.822037], [-0.082921, 6.618165, 9.580262], [6.097907, 2.604632, 9.853569], [-1.315687, 8.411147, 8.427329], [4.865911, 4.392205, 8.697936], [6.100287, 2.669733, 7.454023], [6.094534, 6.198365, 7.48729], [-0.084776, 4.456896, 6.281875], [-0.081562, 8.038343, 6.281041], [6.091315, 6.174315, 5.05863], [6.087572, 2.647788, 5.136666]]}}, {"cell": "(10-13) twin boundary with one Tl", "site": "in place of one Co, 0.1 Å from site 1, with like sites only 2.33 Å apart, 11 neighbours at 2.49–2.63 Å and the next at 3.34", "energy_from_the_grain_eV": -0.173, "dft_version": "0.2.0", "k_mesh": [5, 4, 2], "energy_eV": -498948.7230897457, "stress_GPa": [[-1.1295, -0.0432, 0.0409], [-0.0432, -2.9205, 0.2757], [0.0409, 0.2757, -3.5778]], "total_site_moment_bohr_magnetons": 179.88, "start_made_by": "relaxation in the learned potential PET-OMat", "start_angstrom": {"symbols": ["Co", "Co", "Co", "Co", "Co", "Co", "Co", "Co", "Co", "Co", "Co", "Co", "Co", "Co", "Co", "Co", "Co", "Co", "Co", "Co", "Co", "Co", "Co", "Co", "Co", "Co", "Co", "Co", "Co", "Co", "Co", "Co", "Co", "Co", "Co", "Co", "Co", "Co", "Co", "Co", "Co", "Co", "Co", "Co", "Co", "Co", "Co", "Co", "Co", "Co", "Co", "Co", "Co", "Co", "Co", "Co", "Co", "Co", "Co", "Co", "Co", "Co", "Co", "Tl", "Co", "Co", "Co", "Co", "Co", "Co", "Co", "Co", "Co", "Co", "Co", "Co", "Co", "Co", "Co", "Co", "Co", "Co", "Co", "Co", "Co", "Co", "Co", "Co", "Co", "Co", "Co", "Co", "Co", "Co", "Co", "Co"], "cell": [[7.4136, 0.0, 0.0], [-1.2356, 7.573413, 0.0], [-1.215007, 3.408036, 18.323157]], "positions": [[-0.066358, 6.661611, 14.479937], [2.403831, 10.199065, 14.2484], [1.168917, 8.501872, 15.611091], [-0.067879, 4.404081, 15.415626], [2.405107, 10.310415, 16.714989], [1.168855, 6.21788, 16.544471], [-0.067808, 4.544576, 17.851914], [-0.068179, 8.03573, 17.658256], [2.378371, 2.953145, 0.649614], [2.384275, 6.442186, 0.463418], [1.14527, 4.770851, 1.765727], [-0.085816, 0.688028, 1.609817], [2.384055, 6.583624, 2.905381], [1.151471, 2.495515, 2.726536], [-0.083297, 0.782752, 4.085508], [2.346933, 4.397366, 3.819365], [3.642795, 8.365524, 13.219951], [1.164814, 4.840039, 13.307377], [-0.07363, 2.972104, 12.075909], [-0.074577, 6.559838, 12.070023], [1.152149, 4.819639, 10.868705], [1.144737, 8.337223, 10.897875], [2.390849, 6.639797, 9.667394], [1.157004, 2.601063, 9.90983], [1.152028, 8.408318, 8.475866], [-0.0824, 4.377831, 8.727354], [1.168809, 2.680377, 7.480854], [1.132198, 6.184919, 7.545863], [2.339515, 4.520556, 6.374274], [2.392073, 7.86885, 6.364884], [1.141985, 6.149628, 5.052381], [1.045469, 2.64175, 5.132099], [2.405152, 6.660166, 14.480839], [4.876338, 10.198642, 14.246794], [3.639301, 8.501292, 15.611278], [2.40294, 4.402502, 15.415896], [4.875928, 10.309135, 16.712338], [3.640575, 6.216846, 16.544502], [2.40526, 4.54571, 17.851789], [2.404863, 8.033364, 17.66122], [4.863109, 2.952353, 0.649042], [4.858055, 6.441801, 0.464234], [3.622212, 4.767686, 1.773778], [2.381433, 0.674466, 1.597308], [4.865952, 6.581069, 2.904335], [3.621508, 2.489893, 2.634581], [2.323227, 0.710376, 4.033821], [4.898879, 4.399435, 3.820123], [-1.299475, 8.367332, 13.211825], [3.637526, 4.840175, 13.309637], [2.391356, 2.980028, 12.093273], [2.395579, 6.559207, 12.071736], [3.631247, 4.831427, 10.877023], [3.629401, 8.339976, 10.90288], [4.865733, 6.638629, 9.664328], [3.628695, 2.601126, 9.981049], [3.631694, 8.408483, 8.474125], [2.377515, 4.418659, 8.774162], [3.629308, 2.724824, 7.704733], [3.637952, 6.178812, 7.552813], [4.916362, 4.520458, 6.371684], [4.853593, 8.026384, 6.286726], [3.627213, 6.122721, 5.057489], [3.62308, 2.566718, 5.22527], [4.877646, 6.660948, 14.480881], [-0.069157, 10.198732, 14.247187], [-1.302118, 8.501585, 15.60718], [4.875541, 4.403661, 15.415821], [-0.066899, 10.310436, 16.714402], [-1.30179, 6.219164, 16.548677], [4.879416, 4.543232, 17.852875], [4.877094, 8.035049, 17.656204], [-0.08624, 2.952891, 0.663579], [-0.090074, 6.444636, 0.462884], [6.095932, 4.760841, 1.760805], [4.858642, 0.673553, 1.597237], [-0.091507, 6.577357, 2.901528], [6.087293, 2.490704, 2.729045], [4.918605, 0.697257, 4.042828], [-0.088759, 4.364797, 3.847652], [1.172337, 8.366753, 13.218068], [6.110071, 4.839782, 13.307599], [4.87496, 2.980197, 12.093817], [4.872903, 6.559562, 12.071609], [6.107, 4.819083, 10.869345], [-1.314408, 8.341912, 10.886022], [-0.084031, 6.618793, 9.660521], [6.099568, 2.598792, 9.90995], [-1.314822, 8.427574, 8.465746], [4.88437, 4.416806, 8.771921], [6.087197, 2.674033, 7.477472], [6.108702, 6.214852, 7.526327], [-0.086516, 4.458026, 6.302961], [-0.078027, 8.042519, 6.288268], [6.099948, 6.177597, 5.057963], [6.198792, 2.63401, 5.132582]]}, "relaxed_by_dft_angstrom": {"symbols": ["Co", "Co", "Co", "Co", "Co", "Co", "Co", "Co", "Co", "Co", "Co", "Co", "Co", "Co", "Co", "Co", "Co", "Co", "Co", "Co", "Co", "Co", "Co", "Co", "Co", "Co", "Co", "Co", "Co", "Co", "Co", "Co", "Co", "Co", "Co", "Co", "Co", "Co", "Co", "Co", "Co", "Co", "Co", "Co", "Co", "Co", "Co", "Co", "Co", "Co", "Co", "Co", "Co", "Co", "Co", "Co", "Co", "Co", "Co", "Co", "Co", "Co", "Co", "Tl", "Co", "Co", "Co", "Co", "Co", "Co", "Co", "Co", "Co", "Co", "Co", "Co", "Co", "Co", "Co", "Co", "Co", "Co", "Co", "Co", "Co", "Co", "Co", "Co", "Co", "Co", "Co", "Co", "Co", "Co", "Co", "Co"], "cell": [[7.4136, 0.0, 0.0], [-1.2356, 7.573413, 0.0], [-1.215007, 3.408036, 18.323157]], "positions": [[-0.067081, 6.655557, 14.480169], [2.404108, 10.193084, 14.245427], [1.167998, 8.494442, 15.610492], [-0.067912, 4.400201, 15.414335], [2.405374, 10.301109, 16.720843], [1.168872, 6.213059, 16.542336], [-0.067326, 4.53781, 17.855215], [-0.068905, 8.036329, 17.653443], [2.377281, 2.944649, 0.656909], [2.382101, 6.440749, 0.458057], [1.147627, 4.759339, 1.774939], [-0.086342, 0.683331, 1.617255], [2.385979, 6.5684, 2.912081], [1.147976, 2.49475, 2.723362], [-0.082498, 0.779048, 4.084082], [2.351328, 4.39397, 3.823025], [3.642331, 8.357901, 13.2211], [1.165238, 4.833619, 13.304393], [-0.073646, 2.965566, 12.077333], [-0.074755, 6.55737, 12.069992], [1.153152, 4.814056, 10.873823], [1.143287, 8.336065, 10.894868], [2.392401, 6.639296, 9.65672], [1.156455, 2.606824, 9.913982], [1.151493, 8.424605, 8.471927], [-0.084184, 4.383576, 8.730029], [1.157344, 2.68794, 7.473548], [1.131012, 6.198591, 7.54672], [2.336783, 4.527093, 6.370974], [2.39308, 7.846531, 6.354149], [1.139266, 6.171845, 5.050986], [1.043737, 2.65575, 5.135942], [2.405185, 6.651424, 14.481101], [4.876162, 10.193104, 14.246257], [3.640024, 8.493939, 15.610688], [2.403009, 4.396678, 15.413135], [4.876498, 10.305345, 16.712039], [3.638934, 6.213134, 16.541258], [2.405444, 4.540438, 17.853251], [2.404595, 8.030105, 17.657179], [4.864651, 2.943193, 0.654851], [4.86036, 6.442653, 0.460318], [3.621186, 4.765505, 1.772904], [2.380839, 0.665117, 1.598973], [4.870146, 6.569167, 2.914416], [3.622519, 2.491621, 2.629787], [2.332311, 0.722714, 4.042184], [4.894698, 4.398922, 3.82372], [-1.2995, 8.361371, 13.209359], [3.638088, 4.830309, 13.30827], [2.391603, 2.977113, 12.097678], [2.395317, 6.555067, 12.06606], [3.629954, 4.82656, 10.875843], [3.629254, 8.336968, 10.8994], [4.862045, 6.6391, 9.660057], [3.627411, 2.598803, 9.989775], [3.633323, 8.429129, 8.472485], [2.37637, 4.422518, 8.772839], [3.629503, 2.753473, 7.717156], [3.636433, 6.191335, 7.554348], [4.9161, 4.527022, 6.367355], [4.858946, 8.032393, 6.283477], [3.626534, 6.149219, 5.052388], [3.624855, 2.579379, 5.228849], [4.877284, 6.654226, 14.480005], [-0.0692, 10.192554, 14.246092], [-1.302811, 8.495723, 15.603769], [4.874214, 4.399905, 15.412562], [-0.067296, 10.305521, 16.713835], [-1.302443, 6.214185, 16.547374], [4.878693, 4.53902, 17.853948], [4.87722, 8.035555, 17.65129], [-0.085333, 2.948138, 0.655513], [-0.089966, 6.44192, 0.464376], [6.096074, 4.749477, 1.77066], [4.860827, 0.666481, 1.59237], [-0.095917, 6.573927, 2.900731], [6.091037, 2.489525, 2.725494], [4.911469, 0.713984, 4.045734], [-0.088401, 4.374175, 3.85626], [1.173425, 8.359118, 13.218512], [6.111107, 4.834068, 13.303637], [4.876378, 2.97721, 12.098104], [4.873598, 6.554448, 12.068686], [6.10572, 4.81361, 10.874284], [-1.31547, 8.341101, 10.881356], [-0.082121, 6.62232, 9.661238], [6.098163, 2.603125, 9.912801], [-1.313867, 8.429501, 8.464021], [4.884702, 4.421363, 8.771168], [6.10071, 2.680605, 7.466596], [6.107707, 6.22271, 7.531373], [-0.085683, 4.484318, 6.312226], [-0.083804, 8.049591, 6.282937], [6.100568, 6.2008, 5.063687], [6.203793, 2.647505, 5.133786]]}}, {"cell": "clean Σ7(0001) twist boundary", "dft_version": "0.2.0", "k_mesh": [5, 5, 2], "energy_eV": -431046.17620130535, "stress_GPa": [[-1.3442, -0.006, 0.0108], [-0.006, -1.329, -0.0313], [0.0108, -0.0313, -3.2466]], "total_site_moment_bohr_magnetons": 160.09, "start_made_by": "relaxation in the learned potential PET-OMat", "start_angstrom": {"symbols": ["Co", "Co", "Co", "Co", "Co", "Co", "Co", "Co", "Co", "Co", "Co", "Co", "Co", "Co", "Co", "Co", "Co", "Co", "Co", "Co", "Co", "Co", "Co", "Co", "Co", "Co", "Co", "Co", "Co", "Co", "Co", "Co", "Co", "Co", "Co", "Co", "Co", "Co", "Co", "Co", "Co", "Co", "Co", "Co", "Co", "Co", "Co", "Co", "Co", "Co", "Co", "Co", "Co", "Co", "Co", "Co", "Co", "Co", "Co", "Co", "Co", "Co", "Co", "Co", "Co", "Co", "Co", "Co", "Co", "Co", "Co", "Co", "Co", "Co", "Co", "Co", "Co", "Co", "Co", "Co", "Co", "Co", "Co", "Co"], "cell": [[6.178, 2.140122, 0.0], [1.2356, 6.420366, 0.0], [1.2356, -3.56687, 24.167073]], "positions": [[3.109958, 3.232717, 21.205928], [8.099019, 4.728176, 19.216501], [3.102737, -1.06841, 21.168282], [1.842533, -1.735277, 19.167559], [4.30839, 1.082923, 21.205928], [3.066512, 0.329176, 19.167559], [5.570951, 3.195693, 21.205928], [4.329766, 2.503778, 19.193029], [5.565366, -1.063092, 21.180393], [5.607125, 4.547676, 19.216501], [6.792076, 1.072266, 21.168282], [5.461155, 0.375604, 19.216501], [8.036886, 3.227232, 21.168282], [6.844653, 2.497068, 19.167559], [0.62075, 0.366037, 1.018913], [8.038783, 4.641519, 23.182431], [1.853599, 2.504658, 1.017459], [1.856845, -1.771724, 23.183884], [3.093213, 4.64079, 1.018913], [3.09092, 0.359794, 23.183884], [4.332936, 6.784751, 1.018913], [4.329766, 2.503778, 23.198662], [4.329766, 2.503778, 1.002681], [4.326596, -1.777195, 23.182431], [5.568612, 4.647761, 1.017459], [5.56632, 0.366766, 23.182431], [6.802687, 6.77928, 1.017459], [6.805933, 2.502897, 23.183884], [0.560513, 0.27938, 4.984842], [5.549575, 1.774838, 2.995415], [1.814879, 2.510487, 5.033784], [0.622646, 1.780323, 3.033061], [3.198378, 4.631952, 4.984842], [1.867456, 3.935289, 3.033061], [3.052408, 0.459879, 4.984842], [3.094166, 6.070648, 3.02095], [4.329766, 2.503778, 5.008314], [3.088582, 1.811862, 2.995415], [5.593021, 4.678379, 5.033784], [4.351142, 3.924633, 2.995415], [6.816999, 6.742833, 5.033784], [5.556796, 6.075965, 3.033061], [1.35106, -1.677017, 15.078952], [6.196111, 0.234161, 17.068379], [4.862754, 3.838095, 15.116598], [3.460077, 3.582513, 17.117321], [7.140845, 2.893567, 15.078952], [5.698824, 2.717583, 17.117321], [3.261794, -0.125582, 15.078952], [1.858566, -0.349718, 17.091851], [6.800966, 5.357274, 15.104486], [4.126539, -1.165478, 17.068379], [2.90772, 2.2982, 15.116598], [7.609048, 4.162406, 17.068379], [5.218825, 1.375039, 15.116598], [3.830398, 1.211237, 17.117321], [2.564355, 4.742569, 11.098894], [6.095178, 0.264987, 13.102449], [4.855951, 3.824851, 11.100347], [3.448776, 3.620003, 13.100996], [7.151322, 2.913273, 11.098894], [5.736941, 2.708625, 13.100996], [3.273622, -0.144509, 11.098894], [1.858566, -0.349718, 13.086218], [6.800966, 5.357274, 11.115126], [5.38591, 5.152064, 13.102449], [2.922591, 2.298931, 11.100347], [1.508211, 2.094282, 13.102449], [5.210756, 1.387552, 11.100347], [3.803581, 1.182705, 13.100996], [2.463421, 4.773394, 7.132964], [7.308473, 6.684573, 9.122391], [4.829134, 3.796319, 7.084023], [3.440708, 3.632517, 9.084745], [1.050484, 0.84515, 7.132964], [5.751812, 2.709356, 9.084745], [4.532993, 6.173033, 7.132964], [1.858566, -0.349718, 9.096857], [6.800966, 5.357274, 7.109492], [5.397738, 5.133138, 9.122391], [2.960709, 2.289972, 7.084023], [1.518688, 2.113989, 9.122391], [5.199456, 1.425042, 7.084023], [3.796779, 1.169461, 9.084745]]}, "relaxed_by_dft_angstrom": {"symbols": ["Co", "Co", "Co", "Co", "Co", "Co", "Co", "Co", "Co", "Co", "Co", "Co", "Co", "Co", "Co", "Co", "Co", "Co", "Co", "Co", "Co", "Co", "Co", "Co", "Co", "Co", "Co", "Co", "Co", "Co", "Co", "Co", "Co", "Co", "Co", "Co", "Co", "Co", "Co", "Co", "Co", "Co", "Co", "Co", "Co", "Co", "Co", "Co", "Co", "Co", "Co", "Co", "Co", "Co", "Co", "Co", "Co", "Co", "Co", "Co", "Co", "Co", "Co", "Co", "Co", "Co", "Co", "Co", "Co", "Co", "Co", "Co", "Co", "Co", "Co", "Co", "Co", "Co", "Co", "Co", "Co", "Co", "Co", "Co"], "cell": [[6.178, 2.140122, 0.0], [1.2356, 6.420366, 0.0], [1.2356, -3.56687, 24.167073]], "positions": [[3.113488, 3.237392, 21.178122], [8.104955, 4.732617, 19.207993], [3.109112, -1.064983, 21.14821], [1.845696, -1.74068, 19.164713], [4.302576, 1.083643, 21.178122], [3.06961, 0.334617, 19.164713], [5.573234, 3.190298, 21.178122], [4.329766, 2.503778, 19.206269], [5.565366, -1.063092, 21.175832], [5.608003, 4.540315, 19.207993], [6.791856, 1.065032, 21.14821], [5.454341, 0.378523, 19.207993], [8.030731, 3.231041, 21.14821], [6.838393, 2.497031, 19.164713], [0.619379, 0.366729, 1.002921], [8.040153, 4.640826, 23.198422], [1.853692, 2.502887, 0.995248], [1.855358, -1.77269, 23.206095], [3.093298, 4.639257, 1.002921], [3.0925, 0.358989, 23.206095], [4.334221, 6.785591, 1.002921], [4.329766, 2.503778, 23.218346], [4.329766, 2.503778, 0.982997], [4.325311, -1.778036, 23.198422], [5.567032, 4.648567, 0.995248], [5.566234, 0.368299, 23.198422], [6.804175, 6.780246, 0.995248], [6.805841, 2.504668, 23.206095], [0.554578, 0.274939, 4.99335], [5.546044, 1.770163, 3.023222], [1.821139, 2.510525, 5.03663], [0.628802, 1.776515, 3.053133], [3.205192, 4.629032, 4.99335], [1.867677, 3.942524, 3.053133], [3.051529, 0.467241, 4.99335], [3.094166, 6.070648, 3.025511], [4.329766, 2.503778, 4.995074], [3.086298, 1.817257, 3.023222], [5.589923, 4.672939, 5.03663], [4.356956, 3.923913, 3.023222], [6.813837, 6.748235, 5.03663], [5.55042, 6.072539, 3.053133], [1.356725, -1.678507, 15.106758], [6.203522, 0.234343, 17.076887], [4.869883, 3.839346, 15.13667], [3.459219, 3.588715, 17.120167], [7.136722, 2.889405, 15.106758], [5.704623, 2.715225, 17.120167], [3.260251, -0.119931, 15.106758], [1.858566, -0.349718, 17.078611], [6.800966, 5.357274, 15.109048], [4.122676, -1.15915, 17.076887], [2.903072, 2.303748, 15.13667], [7.6055, 4.155896, 17.076887], [5.216344, 1.368239, 15.13667], [3.825457, 1.207394, 17.120167], [2.563706, 4.741177, 11.114885], [6.095826, 0.266379, 13.086458], [4.854928, 3.8263, 11.122559], [3.44701, 3.619842, 13.078785], [7.15044, 2.914531, 11.114885], [5.737685, 2.710235, 13.078785], [3.275152, -0.144374, 11.114885], [1.858566, -0.349718, 13.066533], [6.800966, 5.357274, 11.13481], [5.384381, 5.15193, 13.086458], [2.921848, 2.29732, 11.122559], [1.509092, 2.093025, 13.086458], [5.212523, 1.387713, 11.122559], [3.804604, 1.181256, 13.078785], [2.45601, 4.773212, 7.124457], [7.302807, 6.686062, 9.094585], [4.834076, 3.800162, 7.081176], [3.443188, 3.639317, 9.064674], [1.054032, 0.851659, 7.124457], [5.756461, 2.703808, 9.064674], [4.536856, 6.166706, 7.124457], [1.858566, -0.349718, 9.092295], [6.800966, 5.357274, 7.122733], [5.399281, 5.127486, 9.094585], [2.95491, 2.292331, 7.081176], [1.52281, 2.118151, 9.094585], [5.200313, 1.418841, 7.081176], [3.78965, 1.168209, 9.064674]]}}, {"cell": "Σ7(0001) twist boundary with one Tl", "site": "in place of one Co, with the grains slid, 10 neighbours at 2.47–2.63 Å and the next at 3.20", "energy_from_the_grain_eV": -0.21, "dft_version": "0.2.0", "k_mesh": [5, 5, 2], "energy_eV": -437370.8247577171, "stress_GPa": [[-3.6898, -0.0041, 0.0053], [-0.0041, -3.6871, -0.0259], [0.0053, -0.0259, -5.9154]], "total_site_moment_bohr_magnetons": 156.82, "start_made_by": "relaxation in the learned potential PET-OMat", "start_angstrom": {"symbols": ["Co", "Co", "Co", "Co", "Co", "Co", "Co", "Co", "Co", "Co", "Co", "Co", "Co", "Co", "Co", "Co", "Co", "Co", "Co", "Co", "Co", "Co", "Co", "Co", "Co", "Co", "Co", "Co", "Co", "Co", "Co", "Co", "Co", "Co", "Co", "Co", "Co", "Co", "Tl", "Co", "Co", "Co", "Co", "Co", "Co", "Co", "Co", "Co", "Co", "Co", "Co", "Co", "Co", "Co", "Co", "Co", "Co", "Co", "Co", "Co", "Co", "Co", "Co", "Co", "Co", "Co", "Co", "Co", "Co", "Co", "Co", "Co", "Co", "Co", "Co", "Co", "Co", "Co", "Co", "Co", "Co", "Co", "Co", "Co"], "cell": [[6.178, 2.140122, 0.0], [1.2356, 6.420366, 0.0], [1.2356, -3.56687, 24.167073]], "positions": [[2.722543, 2.814014, 21.14047], [7.621249, 4.158355, 19.201092], [2.743092, -1.480714, 21.138708], [1.471554, -2.191575, 19.16797], [3.984605, 0.692515, 21.14047], [2.853779, -0.057269, 19.206756], [5.232562, 2.806173, 21.130974], [3.942303, 2.199553, 19.222841], [5.205704, -1.457041, 21.154222], [5.215512, 4.229677, 19.152186], [6.450013, 0.662933, 21.166224], [5.225076, -0.004702, 19.162306], [7.692712, 2.793427, 21.148204], [6.466157, 2.064138, 19.16797], [0.276302, -0.05064, 0.950639], [7.68387, 4.235854, 23.160324], [1.518774, 2.102994, 0.945782], [1.508128, -2.183641, 23.18084], [2.733761, 4.234858, 0.950639], [2.747104, -0.04665, 23.166543], [3.968099, 6.383472, 0.952001], [3.980273, 2.100049, 23.164016], [3.980404, 2.0836, 0.948309], [3.977748, -2.184168, 23.161404], [5.213053, 4.237844, 0.956598], [5.21422, -0.04354, 23.174621], [6.456038, 6.386902, 0.94442], [6.448685, 2.099904, 23.18084], [0.368279, -0.119743, 5.017618], [5.231115, 1.40674, 3.004959], [1.633585, 2.144416, 5.02032], [0.333654, 1.350776, 2.91237], [2.636821, 4.18185, 5.017618], [1.473909, 3.534298, 2.997224], [2.641708, 0.04391, 5.025985], [2.757564, 5.632519, 2.98171], [3.960388, 1.969707, 5.004236], [2.74115, 1.388938, 3.008373], [5.211538, 4.231595, 5.036912], [3.932136, 3.489565, 2.920105], [6.458513, 6.506929, 5.011953], [5.205703, 5.722699, 2.91237], [1.690684, -1.282982, 15.156142], [6.457645, 0.67035, 17.133946], [5.221764, 4.238291, 15.119304], [3.837456, 4.022059, 17.118376], [7.502766, 3.340496, 15.146479], [6.100145, 3.153338, 17.118376], [3.604187, 0.253666, 15.146479], [2.106659, 0.080225, 17.064415], [7.142651, 5.772797, 15.132895], [4.47178, -0.874475, 17.124041], [3.291031, 2.703628, 15.138746], [8.107564, 4.720277, 17.086164], [5.578148, 1.792647, 15.148409], [4.185581, 1.479899, 17.080499], [2.908882, 5.16891, 11.164887], [6.450881, 0.671561, 13.12347], [5.213611, 4.238488, 11.178364], [3.7974, 4.035272, 13.105251], [7.517013, 3.323623, 11.171632], [6.097707, 3.11362, 13.105251], [3.621062, 0.268828, 11.171632], [2.20973, 0.0574, 13.121965], [7.175414, 5.766684, 11.16858], [5.746242, 5.56354, 13.111471], [3.270129, 2.698083, 11.177853], [1.862692, 2.507558, 13.125658], [5.560719, 1.774292, 11.171108], [4.15978, 1.582966, 13.119438], [2.922533, 5.195653, 7.116058], [7.680167, 7.092023, 9.081713], [5.219579, 4.24088, 7.463672], [3.754249, 4.038072, 9.188896], [1.318453, 1.127258, 7.118467], [6.128916, 3.067496, 9.188896], [4.924746, 6.691836, 7.118467], [2.238737, 0.059476, 9.132043], [7.187318, 5.73624, 7.137807], [5.769408, 5.60115, 9.181162], [3.224311, 2.754446, 7.124131], [1.853227, 2.486819, 9.108796], [5.52749, 1.77284, 7.121722], [4.135326, 1.607246, 9.11653]]}, "relaxed_by_dft_angstrom": {"symbols": ["Co", "Co", "Co", "Co", "Co", "Co", "Co", "Co", "Co", "Co", "Co", "Co", "Co", "Co", "Co", "Co", "Co", "Co", "Co", "Co", "Co", "Co", "Co", "Co", "Co", "Co", "Co", "Co", "Co", "Co", "Co", "Co", "Co", "Co", "Co", "Co", "Co", "Co", "Tl", "Co", "Co", "Co", "Co", "Co", "Co", "Co", "Co", "Co", "Co", "Co", "Co", "Co", "Co", "Co", "Co", "Co", "Co", "Co", "Co", "Co", "Co", "Co", "Co", "Co", "Co", "Co", "Co", "Co", "Co", "Co", "Co", "Co", "Co", "Co", "Co", "Co", "Co", "Co", "Co", "Co", "Co", "Co", "Co", "Co"], "cell": [[6.178, 2.140122, 0.0], [1.2356, 6.420366, 0.0], [1.2356, -3.56687, 24.167073]], "positions": [[2.721179, 2.80464, 21.175461], [7.612375, 4.14001, 19.201159], [2.729525, -1.490375, 21.157197], [1.460758, -2.177892, 19.151629], [3.985442, 0.691808, 21.174907], [2.862834, -0.058645, 19.201402], [5.238768, 2.80882, 21.157213], [3.931144, 2.20754, 19.201783], [5.204288, -1.44795, 21.156812], [5.214238, 4.236568, 19.177066], [6.450193, 0.670696, 21.171544], [5.242976, -0.005837, 19.150859], [7.702111, 2.79411, 21.174972], [6.467441, 2.053388, 19.151241], [0.271345, -0.048884, 0.971247], [7.681359, 4.235387, 23.134746], [1.518707, 2.104649, 0.978183], [1.511052, -2.180084, 23.160102], [2.739167, 4.24042, 0.971261], [2.74593, -0.046129, 23.134132], [3.967186, 6.382815, 0.977246], [3.979516, 2.10063, 23.134025], [3.980157, 2.08382, 0.978303], [3.978515, -2.18383, 23.148952], [5.214628, 4.236818, 0.985026], [5.215346, -0.048404, 23.160054], [6.455174, 6.379088, 0.971835], [6.445002, 2.097554, 23.159825], [0.375592, -0.11791, 5.016733], [5.235718, 1.411699, 2.971094], [1.623625, 2.13441, 5.012758], [0.318866, 1.356111, 2.899471], [2.627971, 4.184227, 5.017185], [1.471999, 3.52665, 2.971535], [2.653131, 0.03707, 5.012763], [2.757558, 5.630104, 2.970831], [3.953716, 1.977187, 5.013499], [2.743079, 1.382401, 2.976402], [5.214709, 4.235635, 5.074667], [3.931617, 3.495229, 2.899307], [6.462572, 6.502365, 5.016268], [5.213761, 5.717472, 2.900038], [1.689655, -1.287341, 15.143803], [6.450496, 0.670459, 17.11168], [5.214636, 4.237214, 15.116488], [3.84719, 4.021565, 17.126905], [7.510158, 3.346918, 15.128149], [6.085385, 3.160992, 17.126443], [3.60368, 0.249344, 15.128673], [2.104646, 0.088174, 17.086484], [7.135615, 5.77225, 15.144034], [4.47535, -0.891383, 17.126955], [3.296402, 2.69469, 15.12894], [8.118692, 4.725638, 17.087173], [5.584438, 1.806655, 15.143601], [4.185668, 1.478337, 17.08688], [2.906805, 5.179249, 11.158512], [6.45038, 0.670251, 13.133735], [5.215233, 4.237415, 11.155214], [3.795405, 4.039719, 13.108959], [7.517465, 3.33802, 11.168872], [6.095564, 3.106435, 13.108619], [3.607311, 0.260314, 11.168808], [2.210817, 0.058216, 13.140331], [7.184902, 5.765128, 11.157794], [5.753171, 5.565514, 13.108575], [3.285187, 2.693438, 11.168731], [1.861864, 2.507643, 13.140035], [5.553151, 1.767299, 11.158187], [4.15722, 1.585292, 13.14037], [2.933249, 5.194026, 7.099558], [7.686091, 7.091043, 9.064971], [5.214927, 4.238118, 7.540088], [3.727839, 4.027097, 9.220951], [1.315747, 1.123837, 7.103654], [6.14011, 3.055613, 9.220981], [4.918736, 6.698805, 7.10316], [2.2551, 0.05397, 9.11193], [7.183843, 5.73584, 7.100136], [5.775506, 5.630676, 9.22062], [3.23202, 2.751341, 7.103724], [1.835651, 2.471706, 9.112031], [5.527948, 1.783769, 7.10052], [4.139645, 1.626326, 9.112307]]}}, {"cell": "Σ7(0001) twist boundary with one Tl", "site": "in place of one Co, 0.1 Å from site 3, 12 neighbours at 2.53–2.62 Å and the next at 3.50", "energy_from_the_grain_eV": 0.148, "dft_version": "0.2.0", "k_mesh": [5, 5, 2], "energy_eV": -437370.46709812264, "stress_GPa": [[-3.9762, -0.008, 0.0074], [-0.008, -3.9561, -0.0249], [0.0074, -0.0249, -5.9067]], "total_site_moment_bohr_magnetons": 156.7, "start_made_by": "relaxation in the learned potential PET-OMat", "start_angstrom": {"symbols": ["Co", "Co", "Co", "Co", "Co", "Co", "Co", "Co", "Co", "Co", "Co", "Co", "Co", "Co", "Co", "Co", "Co", "Co", "Co", "Co", "Co", "Co", "Co", "Co", "Co", "Co", "Co", "Co", "Co", "Co", "Co", "Co", "Co", "Co", "Co", "Co", "Tl", "Co", "Co", "Co", "Co", "Co", "Co", "Co", "Co", "Co", "Co", "Co", "Co", "Co", "Co", "Co", "Co", "Co", "Co", "Co", "Co", "Co", "Co", "Co", "Co", "Co", "Co", "Co", "Co", "Co", "Co", "Co", "Co", "Co", "Co", "Co", "Co", "Co", "Co", "Co", "Co", "Co", "Co", "Co", "Co", "Co", "Co", "Co"], "cell": [[6.178, 2.140122, 0.0], [1.2356, 6.420366, 0.0], [1.2356, -3.56687, 24.167073]], "positions": [[3.116087, 3.238373, 21.156942], [8.108905, 4.736864, 19.19858], [3.112255, -1.065104, 21.125443], [1.848599, -1.738999, 19.156668], [4.304544, 1.084589, 21.156942], [3.07082, 0.335476, 19.156668], [5.575548, 3.190716, 21.156942], [4.33206, 2.504559, 19.198973], [5.56766, -1.062311, 21.155767], [5.612469, 4.53793, 19.19858], [6.792943, 1.065529, 21.125443], [5.452806, 0.379007, 19.19858], [8.033382, 3.233009, 21.125443], [6.841161, 2.496835, 19.156668], [0.622793, 0.379805, 0.94797], [8.042504, 4.639773, 23.164231], [1.846601, 2.500239, 0.948715], [1.855427, -1.770226, 23.166097], [3.084384, 4.634861, 0.94797], [3.094449, 0.357002, 23.166097], [4.346603, 6.779255, 0.94797], [4.33206, 2.504559, 23.181828], [4.33206, 2.504559, 0.937668], [4.325987, -1.776387, 23.164231], [5.571047, 4.659191, 0.948715], [5.570087, 0.370048, 23.164231], [6.814131, 6.774616, 0.948715], [6.810704, 2.506536, 23.166097], [0.682714, 0.294359, 4.921711], [5.590878, 1.754018, 2.910033], [1.736766, 2.460147, 5.081781], [0.611757, 1.793327, 3.029906], [3.128424, 4.729477, 4.921711], [1.865757, 3.918543, 3.029906], [3.007043, 0.349721, 4.921711], [3.09646, 6.071429, 2.920167], [4.33206, 2.504559, 5.066526], [3.052664, 1.789661, 2.910033], [5.591245, 4.774356, 5.081781], [4.352638, 3.969999, 2.910033], [6.90377, 6.699541, 5.081781], [5.576266, 6.082053, 3.029906], [1.360167, -1.67804, 15.127273], [6.209087, 0.234246, 17.085026], [4.872551, 3.840861, 15.156035], [3.46228, 3.588484, 17.126014], [7.138169, 2.889351, 15.127273], [5.705656, 2.715848, 17.126014], [3.262244, -0.117998, 15.127273], [1.86086, -0.348937, 17.084564], [6.80326, 5.358055, 15.130021], [4.124095, -1.155096, 17.085026], [2.904544, 2.304487, 15.156035], [7.605397, 4.154284, 17.085026], [5.219085, 1.368331, 15.156035], [3.828244, 1.209346, 17.126014], [2.566223, 4.750414, 11.164728], [6.099686, 0.265853, 13.121069], [4.860705, 3.82989, 11.17498], [3.449479, 3.620866, 13.11209], [7.159944, 2.910891, 11.164728], [5.740101, 2.710743, 13.11209], [3.270011, -0.147626, 11.164728], [1.86086, -0.348937, 13.104777], [6.80326, 5.358055, 11.183108], [5.387024, 5.154723, 13.121069], [2.919968, 2.299714, 11.17498], [1.509469, 2.093104, 13.121069], [5.215506, 1.384074, 11.17498], [3.8066, 1.182069, 13.11209], [2.494307, 4.752408, 7.13453], [7.326239, 6.677438, 9.147793], [4.859147, 3.859989, 7.257646], [3.441996, 3.643889, 9.148638], [1.01963, 0.832054, 7.13453], [5.763781, 2.705712, 9.148638], [4.539842, 6.209461, 7.13453], [1.86086, -0.348937, 9.113082], [6.80326, 5.358055, 7.17012], [5.39915, 5.151277, 9.147793], [2.894679, 2.283316, 7.257646], [1.506389, 2.105329, 9.147793], [5.242353, 1.370373, 7.257646], [3.790403, 1.164077, 9.148638]]}, "relaxed_by_dft_angstrom": {"symbols": ["Co", "Co", "Co", "Co", "Co", "Co", "Co", "Co", "Co", "Co", "Co", "Co", "Co", "Co", "Co", "Co", "Co", "Co", "Co", "Co", "Co", "Co", "Co", "Co", "Co", "Co", "Co", "Co", "Co", "Co", "Co", "Co", "Co", "Co", "Co", "Co", "Tl", "Co", "Co", "Co", "Co", "Co", "Co", "Co", "Co", "Co", "Co", "Co", "Co", "Co", "Co", "Co", "Co", "Co", "Co", "Co", "Co", "Co", "Co", "Co", "Co", "Co", "Co", "Co", "Co", "Co", "Co", "Co", "Co", "Co", "Co", "Co", "Co", "Co", "Co", "Co", "Co", "Co", "Co", "Co", "Co", "Co", "Co", "Co"], "cell": [[6.178, 2.140122, 0.0], [1.2356, 6.420366, 0.0], [1.2356, -3.56687, 24.167073]], "positions": [[3.115445, 3.235999, 21.174368], [8.10995, 4.744786, 19.197084], [3.112075, -1.063236, 21.134684], [1.847571, -1.736108, 19.156086], [4.306922, 1.08522, 21.174368], [3.06883, 0.333141, 19.156086], [5.573813, 3.192459, 21.174368], [4.33206, 2.504559, 19.196912], [5.56766, -1.062311, 21.177844], [5.618808, 4.533063, 19.197084], [6.794651, 1.064751, 21.134684], [5.445422, 0.375951, 19.197084], [8.031854, 3.231919, 21.134684], [6.844179, 2.49628, 19.156086], [0.623447, 0.384958, 0.973249], [8.044576, 4.636755, 23.153525], [1.84622, 2.502263, 0.966441], [1.855297, -1.769916, 23.146571], [3.079595, 4.632851, 0.973249], [3.094245, 0.356736, 23.146571], [4.350738, 6.776114, 0.973249], [4.33206, 2.504559, 23.175908], [4.33206, 2.504559, 0.944739], [4.322337, -1.776672, 23.153525], [5.572991, 4.658508, 0.966441], [5.571666, 0.373351, 23.153525], [6.812569, 6.773273, 0.966441], [6.811037, 2.506492, 23.146571], [0.677921, 0.272131, 4.943978], [5.591766, 1.747554, 2.882743], [1.723613, 2.455839, 5.088006], [0.610831, 1.791804, 3.01678], [3.150069, 4.736441, 4.943978], [1.867538, 3.918502, 3.01678], [2.990189, 0.364985, 4.943978], [3.09646, 6.071429, 2.92226], [4.33206, 2.504559, 5.051973], [3.046621, 1.792124, 2.882743], [5.59409, 4.787901, 5.088006], [4.357793, 3.974, 2.882743], [6.914076, 6.690304, 5.088006], [5.57541, 6.083616, 3.01678], [1.359721, -1.678734, 15.12438], [6.211457, 0.232679, 17.086802], [4.871559, 3.840553, 15.155399], [3.463283, 3.58797, 17.130679], [7.137791, 2.890084, 15.12438], [5.704709, 2.715237, 17.130679], [3.263068, -0.118037, 15.12438], [1.86086, -0.348937, 17.089301], [6.80326, 5.358055, 15.13094], [4.124267, -1.15226, 17.086802], [2.905306, 2.303782, 15.155399], [7.602855, 4.153016, 17.086802], [5.219315, 1.369342, 15.155399], [3.828188, 1.210471, 17.130679], [2.566799, 4.749627, 11.16335], [6.100613, 0.265851, 13.124549], [4.861652, 3.826143, 11.164902], [3.449989, 3.620952, 13.113407], [7.158976, 2.910787, 11.16335], [5.73992, 2.710259, 13.113407], [3.270405, -0.146735, 11.16335], [1.86086, -0.348937, 13.111373], [6.80326, 5.358055, 11.180624], [5.386562, 5.155525, 13.124549], [2.922739, 2.302408, 11.164902], [1.509005, 2.092302, 13.124549], [5.211788, 1.385127, 11.164902], [3.806271, 1.182467, 13.113407], [2.494194, 4.752624, 7.13817], [7.332441, 6.677137, 9.151991], [4.846186, 3.860105, 7.229104], [3.43952, 3.635808, 9.140163], [1.019874, 0.832043, 7.13817], [5.75802, 2.711897, 9.140163], [4.539712, 6.209255, 7.13817], [1.86086, -0.348937, 9.099934], [6.80326, 5.358055, 7.187255], [5.396311, 5.156799, 9.151991], [2.90106, 2.272032, 7.229104], [1.503028, 2.100108, 9.151991], [5.248934, 1.381541, 7.229104], [3.79864, 1.165973, 9.140163]]}}, {"cell": "Σ7(0001) twist boundary with one Tl", "site": "in place of one Co, 0.0 Å from site 6, with like sites only 2.42 Å apart, 12 neighbours at 2.55–2.60 Å and the next at 3.45", "energy_from_the_grain_eV": 0.231, "dft_version": "0.2.0", "k_mesh": [5, 5, 2], "energy_eV": -437370.39248376066, "stress_GPa": [[-4.1869, 0.0055, -0.045], [0.0055, -4.2604, -0.0351], [-0.045, -0.0351, -5.7023]], "total_site_moment_bohr_magnetons": 156.99, "start_made_by": "relaxation in the learned potential PET-OMat", "start_angstrom": {"symbols": ["Co", "Co", "Co", "Co", "Co", "Co", "Co", "Co", "Co", "Co", "Co", "Co", "Co", "Co", "Co", "Co", "Co", "Co", "Co", "Co", "Co", "Co", "Co", "Co", "Co", "Co", "Co", "Co", "Co", "Co", "Co", "Co", "Co", "Co", "Co", "Co", "Co", "Co", "Co", "Co", "Co", "Co", "Co", "Co", "Co", "Co", "Co", "Co", "Co", "Co", "Co", "Co", "Co", "Co", "Co", "Co", "Co", "Co", "Co", "Co", "Co", "Co", "Co", "Co", "Co", "Tl", "Co", "Co", "Co", "Co", "Co", "Co", "Co", "Co", "Co", "Co", "Co", "Co", "Co", "Co", "Co", "Co", "Co", "Co"], "cell": [[6.178, 2.140122, 0.0], [1.2356, 6.420366, 0.0], [1.2356, -3.56687, 24.167073]], "positions": [[3.109704, 3.244632, 21.208023], [8.094016, 4.747129, 19.251054], [3.103948, -1.056525, 21.177847], [1.842285, -1.73338, 19.205573], [4.297503, 1.090245, 21.20705], [3.062906, 0.344102, 19.198969], [5.568942, 3.196238, 21.210244], [4.324666, 2.510517, 19.249974], [5.559255, -1.055377, 21.207547], [5.599878, 4.543588, 19.253955], [6.786058, 1.070635, 21.177628], [5.44571, 0.384785, 19.243167], [8.028076, 3.23938, 21.179697], [6.836343, 2.505924, 19.214988], [0.615918, 0.371425, 1.008341], [8.035627, 4.646498, 23.216925], [1.850395, 2.50714, 1.00128], [1.850908, -1.766991, 23.223828], [3.090391, 4.643889, 1.008554], [3.088272, 0.364193, 23.224526], [4.33133, 6.790302, 1.008406], [4.324923, 2.508668, 23.236605], [4.326256, 2.508275, 0.988133], [4.320299, -1.772798, 23.216877], [5.564497, 4.653452, 1.000626], [5.561601, 0.374272, 23.216968], [6.800875, 6.78422, 1.000717], [6.801954, 2.509718, 23.224025], [0.550378, 0.273079, 4.974108], [5.542162, 1.771415, 3.015487], [1.819256, 2.513131, 5.019235], [0.625902, 1.778841, 3.047567], [3.206584, 4.629145, 4.970885], [1.865108, 3.94498, 3.04535], [3.045961, 0.470073, 4.979695], [3.091384, 6.073943, 3.018168], [4.329065, 2.505662, 4.976665], [3.083492, 1.820288, 3.01768], [5.589344, 4.674505, 5.021462], [4.355879, 3.925713, 3.015282], [6.810961, 6.74749, 5.016781], [5.546002, 6.075127, 3.04745], [1.377617, -1.66902, 15.137421], [6.223678, 0.235795, 17.130901], [4.855072, 3.785743, 15.270954], [3.457365, 3.579029, 17.177433], [7.126323, 2.893594, 15.137869], [5.714671, 2.692637, 17.173068], [3.225998, -0.066621, 15.238887], [1.859115, -0.355169, 17.126721], [6.8691, 5.360829, 15.242033], [4.134731, -1.167769, 17.127461], [2.914557, 2.305947, 15.182265], [7.629658, 4.130313, 17.134232], [5.23013, 1.349234, 15.167536], [3.845124, 1.204909, 17.167504], [2.585154, 4.751447, 11.093069], [6.18716, 0.305355, 13.089692], [4.83824, 3.763828, 11.001407], [3.375042, 3.566619, 13.081683], [7.141948, 2.916833, 11.092924], [5.743881, 2.610516, 13.083403], [3.245671, -0.098724, 10.995881], [1.786951, -0.305709, 13.069994], [6.872691, 5.362692, 11.015637], [5.39484, 5.147202, 13.094728], [2.930426, 2.293102, 11.086658], [1.600096, 2.044584, 13.090803], [5.22475, 1.366069, 11.102639], [3.809163, 1.268311, 13.086428], [2.461897, 4.776766, 7.087502], [7.317727, 6.69135, 9.054662], [4.840795, 3.798311, 7.056849], [3.438182, 3.63947, 9.022036], [1.059878, 0.854575, 7.087869], [5.765608, 2.693598, 9.026471], [4.544743, 6.166168, 7.096749], [1.857082, -0.346785, 9.051834], [6.808596, 5.35899, 7.096806], [5.407071, 5.127375, 9.061228], [2.961317, 2.292332, 7.048636], [1.535948, 2.10604, 9.051678], [5.207028, 1.419339, 7.047166], [3.803995, 1.176342, 9.022248]]}, "relaxed_by_dft_angstrom": {"symbols": ["Co", "Co", "Co", "Co", "Co", "Co", "Co", "Co", "Co", "Co", "Co", "Co", "Co", "Co", "Co", "Co", "Co", "Co", "Co", "Co", "Co", "Co", "Co", "Co", "Co", "Co", "Co", "Co", "Co", "Co", "Co", "Co", "Co", "Co", "Co", "Co", "Co", "Co", "Co", "Co", "Co", "Co", "Co", "Co", "Co", "Co", "Co", "Co", "Co", "Co", "Co", "Co", "Co", "Co", "Co", "Co", "Co", "Co", "Co", "Co", "Co", "Co", "Co", "Co", "Co", "Tl", "Co", "Co", "Co", "Co", "Co", "Co", "Co", "Co", "Co", "Co", "Co", "Co", "Co", "Co", "Co", "Co", "Co", "Co"], "cell": [[6.178, 2.140122, 0.0], [1.2356, 6.420366, 0.0], [1.2356, -3.56687, 24.167073]], "positions": [[3.117024, 3.240578, 21.212472], [8.109787, 4.73852, 19.249011], [3.111878, -1.061179, 21.184374], [1.854221, -1.736899, 19.203973], [4.305937, 1.086438, 21.212781], [3.073502, 0.33837, 19.203311], [5.575016, 3.190444, 21.219665], [4.336388, 2.508059, 19.245759], [5.569483, -1.058894, 21.213626], [5.623852, 4.535845, 19.267163], [6.795938, 1.066987, 21.183331], [5.457455, 0.376815, 19.249577], [8.034925, 3.233542, 21.182681], [6.845433, 2.495796, 19.212058], [0.61862, 0.36965, 1.016009], [8.041086, 4.642635, 23.21493], [1.852514, 2.505089, 1.006617], [1.85599, -1.7704, 23.219929], [3.092599, 4.641033, 1.014855], [3.092205, 0.360924, 23.221385], [4.335339, 6.787644, 1.014153], [4.32897, 2.505605, 23.234848], [4.328653, 2.506304, 0.992549], [4.324904, -1.776328, 23.214458], [5.567819, 4.650845, 1.00577], [5.56607, 0.371837, 23.213728], [6.803511, 6.781494, 1.007263], [6.807256, 2.506205, 23.220644], [0.554168, 0.267327, 4.967481], [5.543974, 1.770279, 3.008374], [1.82131, 2.514674, 5.022486], [0.626451, 1.779299, 3.045543], [3.215095, 4.631785, 4.967098], [1.867655, 3.943038, 3.041836], [3.048825, 0.474352, 4.97676], [3.094096, 6.072616, 3.017386], [4.331438, 2.507224, 4.980626], [3.085158, 1.818896, 3.011636], [5.59297, 4.673858, 5.030581], [4.359242, 3.924425, 3.008736], [6.812307, 6.746204, 5.016389], [5.548816, 6.072726, 3.045], [1.369866, -1.659457, 15.125066], [6.210592, 0.250147, 17.127728], [4.847659, 3.7904, 15.256042], [3.446023, 3.583249, 17.172306], [7.123694, 2.900768, 15.126326], [5.708847, 2.704093, 17.177803], [3.227156, -0.058242, 15.218057], [1.851628, -0.348381, 17.130901], [6.863719, 5.368917, 15.236954], [4.116603, -1.160814, 17.157522], [2.910734, 2.310943, 15.162708], [7.611664, 4.143087, 17.135417], [5.223349, 1.359695, 15.155374], [3.83342, 1.21424, 17.17516], [2.578596, 4.750979, 11.081365], [6.189666, 0.293252, 13.103955], [4.836256, 3.758986, 10.985469], [3.392705, 3.564831, 13.08637], [7.140238, 2.912793, 11.081858], [5.721793, 2.608664, 13.091943], [3.244444, -0.107444, 10.977602], [1.784398, -0.288215, 13.08418], [6.870407, 5.36139, 11.00129], [5.389585, 5.149281, 13.117687], [2.927763, 2.289235, 11.071552], [1.586698, 2.06854, 13.101672], [5.222503, 1.365406, 11.089723], [3.786985, 1.254116, 13.090561], [2.448708, 4.786574, 7.073238], [7.311465, 6.687085, 9.069807], [4.830753, 3.794627, 7.055151], [3.435509, 3.643496, 9.035262], [1.064158, 0.860647, 7.073735], [5.761671, 2.696964, 9.040566], [4.537219, 6.161464, 7.090967], [1.852312, -0.351677, 9.066393], [6.808415, 5.36065, 7.088487], [5.403495, 5.132853, 9.056622], [2.964635, 2.289383, 7.044406], [1.52448, 2.102273, 9.070083], [5.20444, 1.427224, 7.036375], [3.800901, 1.177308, 9.037771]]}}], "run_times": ["r²SCAN lattice constants in the DFT code (2 atoms): 114 s on 16 vCPUs (AMD EPYC).", "r²SCAN equation of state in the DFT code (2 atoms): 35 s on 16 vCPUs (AMD EPYC).", "vibrations with the learned potential PET-OMat (96 atoms): 72 s on 16 vCPUs (AMD EPYC).", "search for sites, and vibrations, with the learned potential PET-OMat, 4 runs (80 to 96 atoms): 113 to 316 s each on 16 vCPUs (AMD EPYC).", "r²SCAN relaxation, 13 runs (80 to 96 atoms): 153 to 4,396 s each on 60 vCPUs (AMD EPYC, Intel Xeon).", "search for the boundary's structure with the learned potential PET-OMat, 3 runs (80 to 96 atoms): 78 to 117 s each on 16 vCPUs (Intel Xeon).", "r²SCAN relaxation (84 atoms): 2,105 s on 16 vCPUs (Intel Xeon)."]}